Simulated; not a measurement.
{"material": "Hg in Co at 400 K", "family": "solutes at the grain boundaries of liners, plugs and other chip metals", "design": {"metal": "Co", "solute": "Hg", "kelvin": 400}, "subject": "A solute's segregation to high-angle grain boundaries of a metal", "method": "The DFT code: r²SCAN with PAW at 420 eV and Gaussian smearing of 0.2 eV, extrapolated to none, with spin where the host is Co, and a starting spin on solutes that may keep one. One solute lies in a crystal of 96 to 128 atoms, or at one of three high-angle boundaries in a periodic bicrystal of 80 to 112. The learned potential PET-OMat (or PET-MAD, for Ti, and for O and F in Co, Mo and W) picks up to four sites at each, and DFT relaxes them. The boundaries' widths, the harmonic vibrations and the thermal expansion come from such a potential. White and Coghlan's isotherm combines the sites. Each energy is corrected, from DFT's stress, for the strain that the cell would release if the grain could swell or the boundary widen. The boundary's stiffness is the potential's.", "check_against_measurements": {"summary": "No usable free energy of one solute was found measured in any of these metals, so the checks are on others. On fourteen pairs in Cu, Ni, Al, Pt and Nb, the change between two solutes was 0.28 eV off, against 0.46 for predicting no change, and on ten in Fe it was 0.55 against 0.35, mostly since P and S were 1.1 and 0.7 eV too strong, with nearly every large change in the right direction. The measured values were about 0.6 of ours, so the error grows with the strength. Four pairs in hcp metals were checked, which is too few for a verdict. Ca and Y in Mg (−0.37 and −0.25 eV) were near the −0.32 and −0.27 that we derived from single boundaries' profiles (Mouhib 2024, whose own value from the peak is about −0.16, and Robson 2016). Co and Cr in Zr were too strong by 1.2 and 0.5 eV, against tracer diffusion's −0.07 and 0 (Corvalán Moya 2007), and the cause is unchecked. In an as-grown Ru film, which needn't be at equilibrium, one impurity that segregates in our calculation wasn't enriched at the boundaries (Wang and co-workers). Nothing checks the deepest site or the added volume, and the clean boundaries' energies, which the reports print, failed a check against hot metals, by threefold in W and Mo.", "properties": {"free energy of segregation to the boundaries": {"bar": "unchecked", "least_change_taken_as_resolved": "0.7 eV"}}, "failed": {"a clean boundary's energy": "an error in a change of 0.60 in the logarithm, against a bar of 0.30 and 0.50 for predicting no change"}}, "limits": "Three ordered boundaries stand for a polycrystal's. The sites fill independently, so solutes neither attract nor repel one another, beyond their own images 5 to 10 Å away. Whether the solute would dissolve or precipitate isn't tested. A site is set aside if the boundary rebuilds around it and stays so without the solute. In the small cell one grain can slide about 1 Å towards a solute. Such sites are kept, and their number is rough. A solute with no preference comes out near −0.05 eV, since the sites that are counted can make several monolayers. The boundaries in Ti, hcp Co and Au include twins or other boundaries of low energy, since some that are more general rebuild in the potential. r²SCAN in the DFT code gives hcp Co a fault of −75 mJ/m², against a measured 27 (Korner 1983), and magnetises Pd, which is held nonmagnetic here. The causes are unchecked. A solute with spin starts from one state in each cell, and no lower one is sought. In test cells of non-magnetic metals, of which only Cu's had a grain boundary, other starts lowered none by more than 0.13 eV, except Co in Au (0.7 eV). At the twist boundaries of Ti and hcp Co, the k-mesh lacks some of the cell's symmetry along its long axis, which the DFT code may warn of. The effect wasn't measured.", "values": [{"property": "volume that one dissolved atom adds", "value": 9.126, "unit": "Å³"}, {"property": "free energy of segregation to the boundaries", "value": -0.961, "unit": "eV"}, {"property": "segregation energy at the deepest site that was calculated", "value": -1.405, "unit": "eV"}], "free_energy_of_segregation_eV_by_kelvin": {"400": -0.961, "500": -0.968, "600": -0.971, "700": -0.97, "800": -0.965, "900": -0.958}, "report": "Co is fcc here, with a = 3.514 Å and a bulk modulus of 210 GPa, and is ferromagnetic, with 1.95 µB an atom.\nIn the grain, Hg (in place of one Co, 12 neighbours at 2.59 Å and the next at 3.51) changes the volume by +9.13 Å³, or +84% of one Co atom's. The learned potential PET-OMat relaxed that cell, and r²SCAN relaxed it further.\nThe energy to move one Hg from the grain to each site, without vibrations, so that a negative one attracts it. The learned potential PET-OMat picked and first relaxed these sites, and r²SCAN in the DFT code relaxed them further wherever its forces asked for that. A site's number names a place in that clean boundary, and is the same for every solute in this metal. Its count can take in other sites that are nearly alike.\n  Σ5(210) tilt, clean 1.48 J/m² at 0 K:\n    -1.28 eV, counted as 7.2 sites/nm² (in place of one Co, 0.0 Å from site 3, 12 neighbours at 2.66–2.69 Å and the next at 3.50)\n    -0.86 eV, counted as 14.5 sites/nm² (in place of one Co, 0.3 Å from site 2, 12 neighbours at 2.55–3.02 Å and the next at 3.25)\n  Σ5(310) tilt, clean 1.42 J/m² at 0 K:\n    -1.41 eV, counted as 5.1 sites/nm² (in place of one Co, 0.1 Å from site 2, 14 neighbours at 2.64–2.83 Å and the next at 3.52)\n  Σ5(100) twist, clean 1.22 J/m² at 0 K:\n    -0.97 eV, counted as 6.5 sites/nm² (in place of one Co, with the grains slid, 12 neighbours at 2.63–2.68 Å and the next at 3.42)\nTo the three boundaries together, at 400 K and a quarter of a monolayer, the free energy of segregation is -0.96 eV. It would be -0.98 without the vibrations and thermal expansion, which are the learned potential's, on the structures that it relaxed.", "cells": [{"cell": "clean grain", "dft_version": "0.2.0", "k_mesh": [6, 6, 6], "energy_eV": -554207.6411889852, "stress_GPa": [[0.1289, 0.0, -0.0], [0.0, 0.1289, 0.0], [-0.0, 0.0, 0.1289]], "total_site_moment_bohr_magnetons": 210.28, "start_made_by": "the ideal lattice", "start_angstrom": {"symbols": ["Co", "Co", "Co", "Co", "Co", "Co", "Co", "Co", "Co", "Co", "Co", "Co", "Co", "Co", "Co", "Co", "Co", "Co", "Co", "Co", "Co", "Co", "Co", "Co", "Co", "Co", "Co", "Co", "Co", "Co", "Co", "Co", "Co", "Co", "Co", "Co", "Co", "Co", "Co", "Co", "Co", "Co", "Co", "Co", "Co", "Co", "Co", "Co", "Co", "Co", "Co", "Co", "Co", "Co", "Co", "Co", "Co", "Co", "Co", "Co", "Co", "Co", "Co", "Co", "Co", "Co", "Co", "Co", "Co", "Co", "Co", "Co", "Co", "Co", "Co", "Co", "Co", "Co", "Co", "Co", "Co", "Co", "Co", "Co", "Co", "Co", "Co", "Co", "Co", "Co", "Co", "Co", "Co", "Co", "Co", "Co", "Co", "Co", "Co", "Co", "Co", "Co", "Co", "Co", "Co", "Co", "Co", "Co"], "cell": [[10.5414, 0.0, 0.0], [0.0, 10.5414, 0.0], [0.0, 0.0, 10.5414]], "positions": [[0.0, 0.0, 0.0], [0.0, 1.7569, 1.7569], [1.7569, 0.0, 1.7569], [1.7569, 1.7569, 0.0], [0.0, 0.0, 3.5138], [0.0, 1.7569, 5.2707], [1.7569, 0.0, 5.2707], [1.7569, 1.7569, 3.5138], [0.0, 0.0, 7.0276], [0.0, 1.7569, 8.7845], [1.7569, 0.0, 8.7845], [1.7569, 1.7569, 7.0276], [0.0, 3.5138, 0.0], [0.0, 5.2707, 1.7569], [1.7569, 3.5138, 1.7569], [1.7569, 5.2707, 0.0], [0.0, 3.5138, 3.5138], [0.0, 5.2707, 5.2707], [1.7569, 3.5138, 5.2707], [1.7569, 5.2707, 3.5138], [0.0, 3.5138, 7.0276], [0.0, 5.2707, 8.7845], [1.7569, 3.5138, 8.7845], [1.7569, 5.2707, 7.0276], [0.0, 7.0276, 0.0], [0.0, 8.7845, 1.7569], [1.7569, 7.0276, 1.7569], [1.7569, 8.7845, 0.0], [0.0, 7.0276, 3.5138], [0.0, 8.7845, 5.2707], [1.7569, 7.0276, 5.2707], [1.7569, 8.7845, 3.5138], [0.0, 7.0276, 7.0276], [0.0, 8.7845, 8.7845], [1.7569, 7.0276, 8.7845], [1.7569, 8.7845, 7.0276], [3.5138, 0.0, 0.0], [3.5138, 1.7569, 1.7569], [5.2707, 0.0, 1.7569], [5.2707, 1.7569, 0.0], [3.5138, 0.0, 3.5138], [3.5138, 1.7569, 5.2707], [5.2707, 0.0, 5.2707], [5.2707, 1.7569, 3.5138], [3.5138, 0.0, 7.0276], [3.5138, 1.7569, 8.7845], [5.2707, 0.0, 8.7845], [5.2707, 1.7569, 7.0276], [3.5138, 3.5138, 0.0], [3.5138, 5.2707, 1.7569], [5.2707, 3.5138, 1.7569], [5.2707, 5.2707, 0.0], [3.5138, 3.5138, 3.5138], [3.5138, 5.2707, 5.2707], [5.2707, 3.5138, 5.2707], [5.2707, 5.2707, 3.5138], [3.5138, 3.5138, 7.0276], [3.5138, 5.2707, 8.7845], [5.2707, 3.5138, 8.7845], [5.2707, 5.2707, 7.0276], [3.5138, 7.0276, 0.0], [3.5138, 8.7845, 1.7569], [5.2707, 7.0276, 1.7569], [5.2707, 8.7845, 0.0], [3.5138, 7.0276, 3.5138], [3.5138, 8.7845, 5.2707], [5.2707, 7.0276, 5.2707], [5.2707, 8.7845, 3.5138], [3.5138, 7.0276, 7.0276], [3.5138, 8.7845, 8.7845], [5.2707, 7.0276, 8.7845], [5.2707, 8.7845, 7.0276], [7.0276, 0.0, 0.0], [7.0276, 1.7569, 1.7569], [8.7845, 0.0, 1.7569], [8.7845, 1.7569, 0.0], [7.0276, 0.0, 3.5138], [7.0276, 1.7569, 5.2707], [8.7845, 0.0, 5.2707], [8.7845, 1.7569, 3.5138], [7.0276, 0.0, 7.0276], [7.0276, 1.7569, 8.7845], [8.7845, 0.0, 8.7845], [8.7845, 1.7569, 7.0276], [7.0276, 3.5138, 0.0], [7.0276, 5.2707, 1.7569], [8.7845, 3.5138, 1.7569], [8.7845, 5.2707, 0.0], [7.0276, 3.5138, 3.5138], [7.0276, 5.2707, 5.2707], [8.7845, 3.5138, 5.2707], [8.7845, 5.2707, 3.5138], [7.0276, 3.5138, 7.0276], [7.0276, 5.2707, 8.7845], [8.7845, 3.5138, 8.7845], [8.7845, 5.2707, 7.0276], [7.0276, 7.0276, 0.0], [7.0276, 8.7845, 1.7569], [8.7845, 7.0276, 1.7569], [8.7845, 8.7845, 0.0], [7.0276, 7.0276, 3.5138], [7.0276, 8.7845, 5.2707], [8.7845, 7.0276, 5.2707], [8.7845, 8.7845, 3.5138], [7.0276, 7.0276, 7.0276], [7.0276, 8.7845, 8.7845], [8.7845, 7.0276, 8.7845], [8.7845, 8.7845, 7.0276]]}, "relaxed_by_dft_angstrom": {"symbols": ["Co", "Co", "Co", "Co", "Co", "Co", "Co", "Co", "Co", "Co", "Co", "Co", "Co", "Co", "Co", "Co", "Co", "Co", "Co", "Co", "Co", "Co", "Co", "Co", "Co", "Co", "Co", "Co", "Co", "Co", "Co", "Co", "Co", "Co", "Co", "Co", "Co", "Co", "Co", "Co", "Co", "Co", "Co", "Co", "Co", "Co", "Co", "Co", "Co", "Co", "Co", "Co", "Co", "Co", "Co", "Co", "Co", "Co", "Co", "Co", "Co", "Co", "Co", "Co", "Co", "Co", "Co", "Co", "Co", "Co", "Co", "Co", "Co", "Co", "Co", "Co", "Co", "Co", "Co", "Co", "Co", "Co", "Co", "Co", "Co", "Co", "Co", "Co", "Co", "Co", "Co", "Co", "Co", "Co", "Co", "Co", "Co", "Co", "Co", "Co", "Co", "Co", "Co", "Co", "Co", "Co", "Co", "Co"], "cell": [[10.5414, 0.0, 0.0], [0.0, 10.5414, 0.0], [0.0, 0.0, 10.5414]], "positions": [[0.0, 0.0, 0.0], [0.0, 1.7569, 1.7569], [1.7569, 0.0, 1.7569], [1.7569, 1.7569, 0.0], [0.0, 0.0, 3.5138], [0.0, 1.7569, 5.2707], [1.7569, 0.0, 5.2707], [1.7569, 1.7569, 3.5138], [0.0, 0.0, 7.0276], [0.0, 1.7569, 8.7845], [1.7569, 0.0, 8.7845], [1.7569, 1.7569, 7.0276], [0.0, 3.5138, 0.0], [0.0, 5.2707, 1.7569], [1.7569, 3.5138, 1.7569], [1.7569, 5.2707, 0.0], [0.0, 3.5138, 3.5138], [0.0, 5.2707, 5.2707], [1.7569, 3.5138, 5.2707], [1.7569, 5.2707, 3.5138], [0.0, 3.5138, 7.0276], [0.0, 5.2707, 8.7845], [1.7569, 3.5138, 8.7845], [1.7569, 5.2707, 7.0276], [0.0, 7.0276, 0.0], [0.0, 8.7845, 1.7569], [1.7569, 7.0276, 1.7569], [1.7569, 8.7845, 0.0], [0.0, 7.0276, 3.5138], [0.0, 8.7845, 5.2707], [1.7569, 7.0276, 5.2707], [1.7569, 8.7845, 3.5138], [0.0, 7.0276, 7.0276], [0.0, 8.7845, 8.7845], [1.7569, 7.0276, 8.7845], [1.7569, 8.7845, 7.0276], [3.5138, 0.0, 0.0], [3.5138, 1.7569, 1.7569], [5.2707, 0.0, 1.7569], [5.2707, 1.7569, 0.0], [3.5138, 0.0, 3.5138], [3.5138, 1.7569, 5.2707], [5.2707, 0.0, 5.2707], [5.2707, 1.7569, 3.5138], [3.5138, 0.0, 7.0276], [3.5138, 1.7569, 8.7845], [5.2707, 0.0, 8.7845], [5.2707, 1.7569, 7.0276], [3.5138, 3.5138, 0.0], [3.5138, 5.2707, 1.7569], [5.2707, 3.5138, 1.7569], [5.2707, 5.2707, 0.0], [3.5138, 3.5138, 3.5138], [3.5138, 5.2707, 5.2707], [5.2707, 3.5138, 5.2707], [5.2707, 5.2707, 3.5138], [3.5138, 3.5138, 7.0276], [3.5138, 5.2707, 8.7845], [5.2707, 3.5138, 8.7845], [5.2707, 5.2707, 7.0276], [3.5138, 7.0276, 0.0], [3.5138, 8.7845, 1.7569], [5.2707, 7.0276, 1.7569], [5.2707, 8.7845, 0.0], [3.5138, 7.0276, 3.5138], [3.5138, 8.7845, 5.2707], [5.2707, 7.0276, 5.2707], [5.2707, 8.7845, 3.5138], [3.5138, 7.0276, 7.0276], [3.5138, 8.7845, 8.7845], [5.2707, 7.0276, 8.7845], [5.2707, 8.7845, 7.0276], [7.0276, 0.0, 0.0], [7.0276, 1.7569, 1.7569], [8.7845, 0.0, 1.7569], [8.7845, 1.7569, 0.0], [7.0276, 0.0, 3.5138], [7.0276, 1.7569, 5.2707], [8.7845, 0.0, 5.2707], [8.7845, 1.7569, 3.5138], [7.0276, 0.0, 7.0276], [7.0276, 1.7569, 8.7845], [8.7845, 0.0, 8.7845], [8.7845, 1.7569, 7.0276], [7.0276, 3.5138, 0.0], [7.0276, 5.2707, 1.7569], [8.7845, 3.5138, 1.7569], [8.7845, 5.2707, 0.0], [7.0276, 3.5138, 3.5138], [7.0276, 5.2707, 5.2707], [8.7845, 3.5138, 5.2707], [8.7845, 5.2707, 3.5138], [7.0276, 3.5138, 7.0276], [7.0276, 5.2707, 8.7845], [8.7845, 3.5138, 8.7845], [8.7845, 5.2707, 7.0276], [7.0276, 7.0276, 0.0], [7.0276, 8.7845, 1.7569], [8.7845, 7.0276, 1.7569], [8.7845, 8.7845, 0.0], [7.0276, 7.0276, 3.5138], [7.0276, 8.7845, 5.2707], [8.7845, 7.0276, 5.2707], [8.7845, 8.7845, 3.5138], [7.0276, 7.0276, 7.0276], [7.0276, 8.7845, 8.7845], [8.7845, 7.0276, 8.7845], [8.7845, 8.7845, 7.0276]]}}, {"cell": "grain with one Hg", "site": "in place of one Co, 12 neighbours at 2.59 Å and the next at 3.51", "energy_from_the_grain_eV": 0.0, "dft_version": "0.2.0", "k_mesh": [6, 6, 6], "energy_eV": -562901.8258033538, "stress_GPa": [[-1.5064, -0.0, 0.0], [-0.0, -1.5064, -0.0], [0.0, -0.0, -1.5064]], "total_site_moment_bohr_magnetons": 207.76, "start_made_by": "relaxation in the learned potential PET-OMat", "start_angstrom": {"symbols": ["Hg", "Co", "Co", "Co", "Co", "Co", "Co", "Co", "Co", "Co", "Co", "Co", "Co", "Co", "Co", "Co", "Co", "Co", "Co", "Co", "Co", "Co", "Co", "Co", "Co", "Co", "Co", "Co", "Co", "Co", "Co", "Co", "Co", "Co", "Co", "Co", "Co", "Co", "Co", "Co", "Co", "Co", "Co", "Co", "Co", "Co", "Co", "Co", "Co", "Co", "Co", "Co", "Co", "Co", "Co", "Co", "Co", "Co", "Co", "Co", "Co", "Co", "Co", "Co", "Co", "Co", "Co", "Co", "Co", "Co", "Co", "Co", "Co", "Co", "Co", "Co", "Co", "Co", "Co", "Co", "Co", "Co", "Co", "Co", "Co", "Co", "Co", "Co", "Co", "Co", "Co", "Co", "Co", "Co", "Co", "Co", "Co", "Co", "Co", "Co", "Co", "Co", "Co", "Co", "Co", "Co", "Co", "Co"], "cell": [[10.5414, 0.0, 0.0], [0.0, 10.5414, 0.0], [0.0, 0.0, 10.5414]], "positions": [[0.001141, 0.002503, 0.005775], [0.001141, 1.848044, 1.851317], [1.846683, 0.002503, 1.851317], [1.846683, 1.848044, 0.005775], [0.001141, 0.002503, 3.50917], [0.001141, 1.757564, 5.276475], [1.756202, 0.002503, 5.276475], [1.768772, 1.770134, 3.533424], [0.001141, 0.002503, 7.043781], [0.001141, 1.848044, 8.701634], [1.846683, 0.002503, 8.701634], [1.768772, 1.770134, 7.019526], [0.001141, 3.505898, 0.005775], [0.001141, 5.273203, 1.760836], [1.768772, 3.530152, 1.773406], [1.756202, 5.273203, 0.005775], [0.001141, 3.53268, 3.535952], [0.001141, 5.273203, 5.276475], [1.763505, 3.524543, 5.276475], [1.763505, 5.273203, 3.527815], [0.001141, 3.53268, 7.016998], [0.001141, 5.273203, 8.792115], [1.768772, 3.530152, 8.779545], [1.763505, 5.273203, 7.025135], [0.001141, 7.040509, 0.005775], [0.001141, 8.698362, 1.851317], [1.768772, 7.016254, 1.773406], [1.846683, 8.698362, 0.005775], [0.001141, 7.013726, 3.535952], [0.001141, 8.788843, 5.276475], [1.763505, 7.021863, 5.276475], [1.768772, 8.776273, 3.533424], [0.001141, 7.013726, 7.016998], [0.001141, 8.698362, 8.701634], [1.768772, 7.016254, 8.779545], [1.768772, 8.776273, 7.019526], [3.504536, 0.002503, 0.005775], [3.52879, 1.770134, 1.773406], [5.271841, 0.002503, 1.760836], [5.271841, 1.757564, 0.005775], [3.531318, 0.002503, 3.535952], [3.523182, 1.764866, 5.276475], [5.271841, 0.002503, 5.276475], [5.271841, 1.764866, 3.527815], [3.531318, 0.002503, 7.016998], [3.52879, 1.770134, 8.779545], [5.271841, 0.002503, 8.792115], [5.271841, 1.764866, 7.025135], [3.531318, 3.53268, 0.005775], [3.523182, 5.273203, 1.768138], [5.271841, 3.524543, 1.768138], [5.271841, 5.273203, 0.005775], [3.520883, 3.522245, 3.525517], [3.518493, 5.273203, 5.276475], [5.271841, 3.519855, 5.276475], [5.271841, 5.273203, 3.523127], [3.520883, 3.522245, 7.027434], [3.523182, 5.273203, 8.784812], [5.271841, 3.524543, 8.784812], [5.271841, 5.273203, 7.029823], [3.531318, 7.013726, 0.005775], [3.52879, 8.776273, 1.773406], [5.271841, 7.021863, 1.768138], [5.271841, 8.788843, 0.005775], [3.520883, 7.024162, 3.525517], [3.523182, 8.78154, 5.276475], [5.271841, 7.026551, 5.276475], [5.271841, 8.78154, 3.527815], [3.520883, 7.024162, 7.027434], [3.52879, 8.776273, 8.779545], [5.271841, 7.021863, 8.784812], [5.271841, 8.78154, 7.025135], [7.039147, 0.002503, 0.005775], [7.014892, 1.770134, 1.773406], [8.697, 0.002503, 1.851317], [8.697, 1.848044, 0.005775], [7.012364, 0.002503, 3.535952], [7.020501, 1.764866, 5.276475], [8.787481, 0.002503, 5.276475], [8.774911, 1.770134, 3.533424], [7.012364, 0.002503, 7.016998], [7.014892, 1.770134, 8.779545], [8.697, 0.002503, 8.701634], [8.774911, 1.770134, 7.019526], [7.012364, 3.53268, 0.005775], [7.020501, 5.273203, 1.768138], [8.774911, 3.530152, 1.773406], [8.787481, 5.273203, 0.005775], [7.0228, 3.522245, 3.525517], [7.02519, 5.273203, 5.276475], [8.780178, 3.524543, 5.276475], [8.780178, 5.273203, 3.527815], [7.0228, 3.522245, 7.027434], [7.020501, 5.273203, 8.784812], [8.774911, 3.530152, 8.779545], [8.780178, 5.273203, 7.025135], [7.012364, 7.013726, 0.005775], [7.014892, 8.776273, 1.773406], [8.774911, 7.016254, 1.773406], [8.697, 8.698362, 0.005775], [7.0228, 7.024162, 3.525517], [7.020501, 8.78154, 5.276475], [8.780178, 7.021863, 5.276475], [8.774911, 8.776273, 3.533424], [7.0228, 7.024162, 7.027434], [7.014892, 8.776273, 8.779545], [8.774911, 7.016254, 8.779545], [8.774911, 8.776273, 7.019526]]}, "relaxed_by_dft_angstrom": {"symbols": ["Hg", "Co", "Co", "Co", "Co", "Co", "Co", "Co", "Co", "Co", "Co", "Co", "Co", "Co", "Co", "Co", "Co", "Co", "Co", "Co", "Co", "Co", "Co", "Co", "Co", "Co", "Co", "Co", "Co", "Co", "Co", "Co", "Co", "Co", "Co", "Co", "Co", "Co", "Co", "Co", "Co", "Co", "Co", "Co", "Co", "Co", "Co", "Co", "Co", "Co", "Co", "Co", "Co", "Co", "Co", "Co", "Co", "Co", "Co", "Co", "Co", "Co", "Co", "Co", "Co", "Co", "Co", "Co", "Co", "Co", "Co", "Co", "Co", "Co", "Co", "Co", "Co", "Co", "Co", "Co", "Co", "Co", "Co", "Co", "Co", "Co", "Co", "Co", "Co", "Co", "Co", "Co", "Co", "Co", "Co", "Co", "Co", "Co", "Co", "Co", "Co", "Co", "Co", "Co", "Co", "Co", "Co", "Co"], "cell": [[10.5414, 0.0, 0.0], [0.0, 10.5414, 0.0], [0.0, 0.0, 10.5414]], "positions": [[0.001141, 0.002503, 0.005775], [0.001141, 1.832213, 1.835485], [1.830851, 0.002503, 1.835485], [1.830851, 1.832213, 0.005775], [0.001141, 0.002503, 3.51705], [0.001141, 1.760999, 5.276475], [1.759637, 0.002503, 5.276475], [1.770532, 1.771894, 3.533873], [0.001141, 0.002503, 7.035901], [0.001141, 1.832213, 8.717465], [1.830851, 0.002503, 8.717465], [1.770532, 1.771894, 7.019078], [0.001141, 3.513778, 0.005775], [0.001141, 5.273203, 1.764271], [1.770532, 3.530601, 1.775166], [1.759637, 5.273203, 0.005775], [0.001141, 3.530425, 3.533698], [0.001141, 5.273203, 5.276475], [1.763641, 3.523641, 5.276475], [1.763641, 5.273203, 3.526913], [0.001141, 3.530425, 7.019253], [0.001141, 5.273203, 8.78868], [1.770532, 3.530601, 8.777784], [1.763641, 5.273203, 7.026037], [0.001141, 7.032629, 0.005775], [0.001141, 8.714193, 1.835485], [1.770532, 7.015806, 1.775166], [1.830851, 8.714193, 0.005775], [0.001141, 7.015981, 3.533698], [0.001141, 8.785408, 5.276475], [1.763641, 7.022765, 5.276475], [1.770532, 8.774512, 3.533873], [0.001141, 7.015981, 7.019253], [0.001141, 8.714193, 8.717465], [1.770532, 7.015806, 8.777784], [1.770532, 8.774512, 7.019078], [3.512416, 0.002503, 0.005775], [3.529239, 1.771894, 1.775166], [5.271841, 0.002503, 1.764271], [5.271841, 1.760999, 0.005775], [3.529064, 0.002503, 3.533698], [3.522279, 1.765003, 5.276475], [5.271841, 0.002503, 5.276475], [5.271841, 1.765003, 3.526913], [3.529064, 0.002503, 7.019253], [3.529239, 1.771894, 8.777784], [5.271841, 0.002503, 8.78868], [5.271841, 1.765003, 7.026037], [3.529064, 3.530425, 0.005775], [3.522279, 5.273203, 1.768275], [5.271841, 3.523641, 1.768275], [5.271841, 5.273203, 0.005775], [3.520685, 3.522047, 3.525319], [3.519217, 5.273203, 5.276475], [5.271841, 3.520579, 5.276475], [5.271841, 5.273203, 3.523851], [3.520685, 3.522047, 7.027632], [3.522279, 5.273203, 8.784676], [5.271841, 3.523641, 8.784676], [5.271841, 5.273203, 7.0291], [3.529064, 7.015981, 0.005775], [3.529239, 8.774512, 1.775166], [5.271841, 7.022765, 1.768275], [5.271841, 8.785408, 0.005775], [3.520685, 7.02436, 3.525319], [3.522279, 8.781404, 5.276475], [5.271841, 7.025828, 5.276475], [5.271841, 8.781404, 3.526913], [3.520685, 7.02436, 7.027632], [3.529239, 8.774512, 8.777784], [5.271841, 7.022765, 8.784676], [5.271841, 8.781404, 7.026037], [7.031267, 0.002503, 0.005775], [7.014444, 1.771894, 1.775166], [8.712832, 0.002503, 1.835485], [8.712832, 1.832213, 0.005775], [7.014619, 0.002503, 3.533698], [7.021403, 1.765003, 5.276475], [8.784046, 0.002503, 5.276475], [8.773151, 1.771894, 3.533873], [7.014619, 0.002503, 7.019253], [7.014444, 1.771894, 8.777784], [8.712832, 0.002503, 8.717465], [8.773151, 1.771894, 7.019078], [7.014619, 3.530425, 0.005775], [7.021403, 5.273203, 1.768275], [8.773151, 3.530601, 1.775166], [8.784046, 5.273203, 0.005775], [7.022998, 3.522047, 3.525319], [7.024466, 5.273203, 5.276475], [8.780042, 3.523641, 5.276475], [8.780042, 5.273203, 3.526913], [7.022998, 3.522047, 7.027632], [7.021403, 5.273203, 8.784676], [8.773151, 3.530601, 8.777784], [8.780042, 5.273203, 7.026037], [7.014619, 7.015981, 0.005775], [7.014444, 8.774512, 1.775166], [8.773151, 7.015806, 1.775166], [8.712832, 8.714193, 0.005775], [7.022998, 7.02436, 3.525319], [7.021403, 8.781404, 5.276475], [8.780042, 7.022765, 5.276475], [8.773151, 8.774512, 3.533873], [7.022998, 7.02436, 7.027632], [7.014444, 8.774512, 8.777784], [8.773151, 7.015806, 8.777784], [8.773151, 8.774512, 7.019078]]}}, {"cell": "clean Σ5(210) tilt boundary", "dft_version": "0.2.0", "k_mesh": [5, 4, 2], "energy_eV": -451566.4246210194, "stress_GPa": [[1.6314, -0.0106, 0.0351], [-0.0106, 3.216, 0.0229], [0.0351, 0.0229, 0.1059]], "total_site_moment_bohr_magnetons": 171.86, "start_made_by": "relaxation in the learned potential PET-OMat", "start_angstrom": {"symbols": ["Co", "Co", "Co", "Co", "Co", "Co", "Co", "Co", "Co", "Co", "Co", "Co", "Co", "Co", "Co", "Co", "Co", "Co", "Co", "Co", "Co", "Co", "Co", "Co", "Co", "Co", "Co", "Co", "Co", "Co", "Co", "Co", "Co", "Co", "Co", "Co", "Co", "Co", "Co", "Co", "Co", "Co", "Co", "Co", "Co", "Co", "Co", "Co", "Co", "Co", "Co", "Co", "Co", "Co", "Co", "Co", "Co", "Co", "Co", "Co", "Co", "Co", "Co", "Co", "Co", "Co", "Co", "Co", "Co", "Co", "Co", "Co", "Co", "Co", "Co", "Co", "Co", "Co", "Co", "Co", "Co", "Co", "Co", "Co", "Co", "Co", "Co", "Co"], "cell": [[7.0276, 0.0, 0.0], [0.0, 7.857096, -0.0], [-1.7569, -0.78571, 17.805987]], "positions": [[1.753147, 3.133728, 14.070207], [3.510207, 4.693011, 14.590036], [1.753363, 6.259583, 15.442981], [1.753302, 3.944539, 16.295298], [3.510115, 5.486709, 17.005949], [5.267083, -0.78548, 17.817278], [1.753352, 1.585137, 0.82262], [3.510165, 3.127307, 1.533271], [3.510104, 0.812263, 2.385587], [1.75326, 2.378835, 3.238532], [3.510319, 3.938118, 3.758361], [1.752694, 5.520577, 12.975297], [1.753119, 3.137698, 11.877654], [3.509909, 4.696283, 11.354159], [3.509965, 2.325697, 10.513047], [1.753144, 3.947771, 9.649158], [1.753283, 1.571649, 8.914284], [3.510322, 3.124075, 8.17941], [1.753502, 4.74615, 7.315522], [1.753558, 2.375563, 6.474409], [3.510348, 3.934149, 5.950914], [3.510773, 1.551269, 4.853271], [3.510047, 7.062276, 14.070207], [5.267107, 0.764463, 14.590036], [3.510263, 2.331036, 15.442981], [3.510202, 0.015991, 16.295298], [5.267015, 1.558161, 17.005949], [-0.003617, 3.143068, 17.817278], [3.510252, 5.513685, 0.82262], [5.267065, 7.055855, 1.533271], [5.267004, 4.740811, 2.385587], [3.51016, 6.307383, 3.238532], [5.267219, 0.00957, 3.758361], [3.509594, 1.59203, 12.975297], [3.510019, 7.066245, 11.877654], [5.266809, 0.767735, 11.354159], [5.266865, 6.254244, 10.513047], [3.510044, 0.019223, 9.649158], [3.510183, 5.500197, 8.914284], [5.267222, 7.052623, 8.17941], [3.510402, 0.817602, 7.315522], [3.510458, 6.304111, 6.474409], [5.267248, 0.005601, 5.950914], [5.267673, 5.479817, 4.853271], [5.266947, 3.133728, 14.070207], [-0.003593, 4.693011, 14.590036], [5.267163, 6.259583, 15.442981], [5.267102, 3.944539, 16.295298], [-0.003685, 5.486709, 17.005949], [1.753283, -0.78548, 17.817278], [5.267152, 1.585137, 0.82262], [-0.003635, 3.127307, 1.533271], [-0.003696, 0.812263, 2.385587], [5.26706, 2.378835, 3.238532], [-0.003481, 3.938118, 3.758361], [5.266494, 5.520577, 12.975297], [5.266919, 3.137698, 11.877654], [-0.003891, 4.696283, 11.354159], [-0.003835, 2.325697, 10.513047], [5.266944, 3.947771, 9.649158], [5.267083, 1.571649, 8.914284], [-0.003478, 3.124075, 8.17941], [5.267302, 4.74615, 7.315522], [5.267358, 2.375563, 6.474409], [-0.003452, 3.934149, 5.950914], [-0.003027, 1.551269, 4.853271], [-0.003753, 7.062276, 14.070207], [1.753307, 0.764463, 14.590036], [-0.003537, 2.331036, 15.442981], [-0.003598, 0.015991, 16.295298], [1.753215, 1.558161, 17.005949], [3.510183, 3.143068, 17.817278], [-0.003548, 5.513685, 0.82262], [1.753265, 7.055855, 1.533271], [1.753204, 4.740811, 2.385587], [-0.00364, 6.307383, 3.238532], [1.753419, 0.00957, 3.758361], [-0.004206, 1.59203, 12.975297], [-0.003781, 7.066245, 11.877654], [1.753009, 0.767735, 11.354159], [1.753065, 6.254244, 10.513047], [-0.003756, 0.019223, 9.649158], [-0.003617, 5.500197, 8.914284], [1.753422, 7.052623, 8.17941], [-0.003398, 0.817602, 7.315522], [-0.003342, 6.304111, 6.474409], [1.753448, 0.005601, 5.950914], [1.753873, 5.479817, 4.853271]]}, "relaxed_by_dft_angstrom": {"symbols": ["Co", "Co", "Co", "Co", "Co", "Co", "Co", "Co", "Co", "Co", "Co", "Co", "Co", "Co", "Co", "Co", "Co", "Co", "Co", "Co", "Co", "Co", "Co", "Co", "Co", "Co", "Co", "Co", "Co", "Co", "Co", "Co", "Co", "Co", "Co", "Co", "Co", "Co", "Co", "Co", "Co", "Co", "Co", "Co", "Co", "Co", "Co", "Co", "Co", "Co", "Co", "Co", "Co", "Co", "Co", "Co", "Co", "Co", "Co", "Co", "Co", "Co", "Co", "Co", "Co", "Co", "Co", "Co", "Co", "Co", "Co", "Co", "Co", "Co", "Co", "Co", "Co", "Co", "Co", "Co", "Co", "Co", "Co", "Co", "Co", "Co", "Co", "Co"], "cell": [[7.0276, 0.0, 0.0], [0.0, 7.857096, 0.0], [-1.7569, -0.78571, 17.805987]], "positions": [[1.753403, 3.126752, 14.063715], [3.510309, 4.68473, 14.605615], [1.753304, 6.254845, 15.459917], [1.75337, 3.94184, 16.287407], [3.510266, 5.491234, 17.007361], [5.267083, -0.78548, 17.817278], [1.753201, 1.580612, 0.821207], [3.510097, 3.130007, 1.541161], [3.510163, 0.817001, 2.368651], [1.753158, 2.387116, 3.222953], [3.510063, 3.945094, 3.764853], [1.753025, 5.52484, 12.976732], [1.752983, 3.131037, 11.879602], [3.509924, 4.687573, 11.351225], [3.509956, 2.321942, 10.498071], [1.753191, 3.946679, 9.653115], [1.753283, 1.571649, 8.914284], [3.510276, 3.125167, 8.175454], [1.753511, 4.749904, 7.330497], [1.753543, 2.384273, 6.477343], [3.510484, 3.940809, 5.948966], [3.510442, 1.547006, 4.851836], [3.510303, 7.0553, 14.063715], [5.267209, 0.756182, 14.605615], [3.510204, 2.326297, 15.459917], [3.51027, 0.013292, 16.287407], [5.267166, 1.562686, 17.007361], [-0.003617, 3.143068, 17.817278], [3.510101, 5.50916, 0.821207], [5.266997, 7.058555, 1.541161], [5.267063, 4.745549, 2.368651], [3.510058, 6.315664, 3.222953], [5.266963, 0.016546, 3.764853], [3.509925, 1.596292, 12.976732], [3.509883, 7.059585, 11.879602], [5.266824, 0.759025, 11.351225], [5.266856, 6.25049, 10.498071], [3.510091, 0.018131, 9.653115], [3.510183, 5.500197, 8.914284], [5.267176, 7.053715, 8.175454], [3.510411, 0.821356, 7.330497], [3.510443, 6.312821, 6.477343], [5.267384, 0.012261, 5.948966], [5.267342, 5.475554, 4.851836], [5.267203, 3.126752, 14.063715], [-0.003491, 4.68473, 14.605615], [5.267104, 6.254845, 15.459917], [5.26717, 3.94184, 16.287407], [-0.003534, 5.491234, 17.007361], [1.753283, -0.78548, 17.817278], [5.267001, 1.580612, 0.821207], [-0.003703, 3.130007, 1.541161], [-0.003637, 0.817001, 2.368651], [5.266958, 2.387116, 3.222953], [-0.003737, 3.945094, 3.764853], [5.266825, 5.52484, 12.976732], [5.266783, 3.131037, 11.879602], [-0.003876, 4.687573, 11.351225], [-0.003844, 2.321942, 10.498071], [5.266991, 3.946679, 9.653115], [5.267083, 1.571649, 8.914284], [-0.003524, 3.125167, 8.175454], [5.267311, 4.749904, 7.330497], [5.267343, 2.384273, 6.477343], [-0.003316, 3.940809, 5.948966], [-0.003358, 1.547006, 4.851836], [-0.003497, 7.0553, 14.063715], [1.753409, 0.756182, 14.605615], [-0.003596, 2.326297, 15.459917], [-0.00353, 0.013292, 16.287407], [1.753366, 1.562686, 17.007361], [3.510183, 3.143068, 17.817278], [-0.003699, 5.50916, 0.821207], [1.753197, 7.058555, 1.541161], [1.753263, 4.745549, 2.368651], [-0.003742, 6.315664, 3.222953], [1.753163, 0.016546, 3.764853], [-0.003875, 1.596292, 12.976732], [-0.003917, 7.059585, 11.879602], [1.753024, 0.759025, 11.351225], [1.753056, 6.25049, 10.498071], [-0.003709, 0.018131, 9.653115], [-0.003617, 5.500197, 8.914284], [1.753376, 7.053715, 8.175454], [-0.003389, 0.821356, 7.330497], [-0.003357, 6.312821, 6.477343], [1.753584, 0.012261, 5.948966], [1.753542, 5.475554, 4.851836]]}}, {"cell": "Σ5(210) tilt boundary with one Hg", "site": "in place of one Co, 0.0 Å from site 3, 12 neighbours at 2.66–2.69 Å and the next at 3.50", "energy_from_the_grain_eV": -1.284, "dft_version": "0.2.0", "k_mesh": [5, 4, 2], "energy_eV": -460261.8855475587, "stress_GPa": [[-0.0578, -0.0109, 0.0305], [-0.0109, 1.6524, -0.0153], [0.0305, -0.0153, -1.9913]], "total_site_moment_bohr_magnetons": 169.23, "start_made_by": "relaxation in the learned potential PET-OMat", "start_angstrom": {"symbols": ["Co", "Co", "Co", "Co", "Co", "Co", "Co", "Co", "Co", "Co", "Co", "Co", "Co", "Co", "Co", "Co", "Co", "Co", "Co", "Co", "Co", "Co", "Co", "Co", "Co", "Co", "Co", "Co", "Co", "Co", "Co", "Co", "Co", "Co", "Co", "Co", "Co", "Co", "Co", "Co", "Co", "Co", "Co", "Co", "Co", "Co", "Co", "Co", "Co", "Co", "Co", "Co", "Co", "Co", "Co", "Co", "Co", "Co", "Co", "Co", "Co", "Co", "Co", "Co", "Co", "Co", "Co", "Co", "Co", "Co", "Co", "Co", "Co", "Co", "Co", "Co", "Co", "Hg", "Co", "Co", "Co", "Co", "Co", "Co", "Co", "Co", "Co", "Co"], "cell": [[7.0276, 0.0, 0.0], [0.0, 7.857096, 0.0], [-1.7569, -0.78571, 17.805987]], "positions": [[1.834877, 3.167483, 14.092393], [3.510096, 4.707111, 14.69193], [1.754588, 6.245083, 15.496072], [1.75175, 3.938608, 16.337043], [3.510154, 5.48621, 17.056401], [5.277248, -0.793799, 17.849255], [1.75298, 1.579055, 0.847875], [3.509471, 3.133738, 1.576789], [3.509134, 0.825726, 2.385227], [1.752934, 2.398502, 3.246147], [3.510655, 3.960698, 3.774687], [1.784108, 5.508378, 12.981001], [1.832285, 3.17267, 11.864146], [3.509233, 4.714061, 11.274264], [3.510175, 2.332043, 10.43348], [1.752259, 3.949529, 9.618216], [1.753029, 1.579607, 8.860742], [3.510383, 3.132182, 8.139008], [1.748744, 4.758961, 7.313113], [1.753004, 2.400813, 6.436055], [3.510446, 3.963433, 5.943148], [3.509473, 1.554159, 4.846937], [3.510632, 7.048534, 14.072594], [5.196411, 0.744074, 14.759343], [3.510174, 2.331611, 15.539746], [3.509985, -0.007475, 16.335883], [5.267866, 1.559764, 17.066174], [-0.003687, 3.141877, 17.862995], [3.507402, 5.510721, 0.854588], [5.266619, 7.063896, 1.564057], [5.26566, 4.758836, 2.392754], [3.510926, 6.330021, 3.248256], [5.266607, 0.031115, 3.77079], [3.509345, 1.565279, 12.978936], [3.509969, 7.059728, 11.879945], [5.200464, 0.753729, 11.201993], [5.264787, 6.246939, 10.474666], [3.510094, 0.006199, 9.613618], [3.510177, 5.505852, 8.873394], [5.28055, 7.051501, 8.155349], [3.510369, 0.828728, 7.306537], [3.510038, 6.32891, 6.459197], [5.269879, 0.02366, 5.945095], [5.268253, 5.490786, 4.853562], [5.186154, 3.167629, 14.092332], [-0.003677, 4.649305, 14.613214], [5.265702, 6.245231, 15.496534], [5.268632, 3.938754, 16.336856], [-0.003714, 5.485054, 17.029516], [1.742747, -0.793713, 17.848944], [5.266809, 1.578107, 0.855418], [-0.003468, 3.133035, 1.574859], [-0.002722, 0.825823, 2.385767], [5.266804, 2.399711, 3.250187], [-0.004249, 3.962649, 3.768931], [5.235433, 5.507807, 12.981303], [5.187961, 3.173405, 11.863799], [-0.003993, 4.656111, 11.355405], [-0.004184, 2.368893, 10.398884], [5.268013, 3.949877, 9.618117], [5.267316, 1.579706, 8.860978], [-0.003637, 3.133319, 8.139239], [5.271996, 4.758805, 7.312741], [5.2668, 2.400745, 6.434664], [-0.002912, 3.957542, 5.934145], [-0.002246, 1.553421, 4.847862], [-0.003284, 6.954911, 14.093465], [1.824385, 0.744236, 14.760415], [-0.003438, 2.368907, 15.573253], [-0.003332, 0.011033, 16.300159], [1.752661, 1.560437, 17.067298], [3.509977, 3.143357, 17.866547], [-0.001428, 5.51036, 0.855164], [1.753047, 7.059651, 1.560911], [1.754378, 4.759475, 2.399321], [-0.005001, 6.331357, 3.247393], [1.753668, 0.028224, 3.770219], [-0.003256, 1.565095, 12.983928], [-0.003366, 6.96214, 11.860276], [1.818996, 0.754037, 11.201004], [1.755125, 6.247083, 10.473813], [-0.003755, 0.023863, 9.649854], [-0.003689, 5.500552, 8.906853], [1.740151, 7.05183, 8.155154], [-0.00351, 0.831484, 7.313558], [-0.003851, 6.322949, 6.467546], [1.751468, 0.023696, 5.944901], [1.752794, 5.49102, 4.854061]]}, "relaxed_by_dft_angstrom": {"symbols": ["Co", "Co", "Co", "Co", "Co", "Co", "Co", "Co", "Co", "Co", "Co", "Co", "Co", "Co", "Co", "Co", "Co", "Co", "Co", "Co", "Co", "Co", "Co", "Co", "Co", "Co", "Co", "Co", "Co", "Co", "Co", "Co", "Co", "Co", "Co", "Co", "Co", "Co", "Co", "Co", "Co", "Co", "Co", "Co", "Co", "Co", "Co", "Co", "Co", "Co", "Co", "Co", "Co", "Co", "Co", "Co", "Co", "Co", "Co", "Co", "Co", "Co", "Co", "Co", "Co", "Co", "Co", "Co", "Co", "Co", "Co", "Co", "Co", "Co", "Co", "Co", "Co", "Hg", "Co", "Co", "Co", "Co", "Co", "Co", "Co", "Co", "Co", "Co"], "cell": [[7.0276, 0.0, 0.0], [0.0, 7.857096, 0.0], [-1.7569, -0.78571, 17.805987]], "positions": [[1.838061, 3.164183, 14.095785], [3.51039, 4.714684, 14.690503], [1.750722, 6.241108, 15.493357], [1.751592, 3.935322, 16.335945], [3.510192, 5.483408, 17.048784], [5.273417, -0.793814, 17.850464], [1.753043, 1.583221, 0.848642], [3.508703, 3.13336, 1.571361], [3.508992, 0.82572, 2.390547], [1.753346, 2.39778, 3.252959], [3.510389, 3.956546, 3.772678], [1.782073, 5.510921, 12.981599], [1.833458, 3.173261, 11.863316], [3.509812, 4.724046, 11.274212], [3.510091, 2.335633, 10.437969], [1.752229, 3.946263, 9.618267], [1.755673, 1.576654, 8.868318], [3.510387, 3.131243, 8.140196], [1.752202, 4.760904, 7.311611], [1.754244, 2.400982, 6.441927], [3.509725, 3.96129, 5.941334], [3.509403, 1.549148, 4.847033], [3.510253, 7.051373, 14.074078], [5.213654, 0.739311, 14.740854], [3.510058, 2.332864, 15.534972], [3.510082, -0.010737, 16.34138], [5.265858, 1.55549, 17.060738], [-0.003708, 3.141719, 17.863584], [3.50893, 5.511371, 0.854099], [5.266892, 7.061632, 1.564635], [5.266598, 4.759053, 2.398415], [3.511364, 6.327441, 3.252919], [5.266092, 0.027765, 3.769461], [3.509866, 1.572378, 12.981314], [3.509782, 7.063523, 11.88077], [5.214943, 0.751012, 11.216291], [5.268708, 6.244135, 10.478646], [3.51019, 0.00498, 9.607656], [3.510222, 5.50345, 8.880813], [5.274551, 7.05309, 8.154531], [3.510306, 0.829961, 7.305682], [3.509774, 6.329136, 6.445681], [5.27273, 0.025711, 5.944796], [5.268722, 5.486944, 4.852402], [5.182223, 3.163995, 14.095725], [-0.003718, 4.662068, 14.625111], [5.269549, 6.241197, 15.493584], [5.268799, 3.935238, 16.335984], [-0.003702, 5.480914, 17.034715], [1.746722, -0.793865, 17.850048], [5.267043, 1.581029, 0.853525], [-0.002431, 3.132855, 1.570862], [-0.002677, 0.825873, 2.391771], [5.266601, 2.398941, 3.253668], [-0.0041, 3.957528, 3.770775], [5.237808, 5.5109, 12.98141], [5.186349, 3.173404, 11.863175], [-0.003763, 4.673384, 11.339551], [-0.003822, 2.352578, 10.429523], [5.267869, 3.946576, 9.618128], [5.264791, 1.576808, 8.867936], [-0.003704, 3.132589, 8.141983], [5.268431, 4.760894, 7.310361], [5.266661, 2.400846, 6.440114], [-0.002755, 3.958067, 5.939081], [-0.002522, 1.552537, 4.846233], [-0.0038, 6.986068, 14.094928], [1.806714, 0.739348, 14.740763], [-0.003571, 2.350086, 15.539318], [-0.003599, 0.002938, 16.320585], [1.754323, 1.555533, 17.061028], [3.510105, 3.142265, 17.865637], [-0.00254, 5.511156, 0.854404], [1.753171, 7.058859, 1.560784], [1.753599, 4.758564, 2.399399], [-0.005157, 6.329122, 3.252424], [1.753946, 0.024386, 3.768595], [-0.003825, 1.574056, 12.983579], [-0.003718, 6.997275, 11.857781], [1.805078, 0.750986, 11.216272], [1.751231, 6.24415, 10.478232], [-0.00376, 0.016869, 9.626519], [-0.003704, 5.498466, 8.898763], [1.745971, 7.05344, 8.154167], [-0.003379, 0.835339, 7.31487], [-0.002822, 6.324599, 6.460261], [1.748014, 0.027101, 5.944103], [1.75191, 5.487022, 4.85199]]}}, {"cell": "Σ5(210) tilt boundary with one Hg", "site": "in place of one Co, 0.3 Å from site 2, 12 neighbours at 2.55–3.02 Å and the next at 3.25", "energy_from_the_grain_eV": -0.857, "dft_version": "0.2.0", "k_mesh": [5, 4, 2], "energy_eV": -460261.4719851844, "stress_GPa": [[-0.2078, -0.0112, 0.0298], [-0.0112, 1.2644, -0.256], [0.0298, -0.256, -1.7144]], "total_site_moment_bohr_magnetons": 169.39, "start_made_by": "relaxation in the learned potential PET-OMat", "start_angstrom": {"symbols": ["Co", "Co", "Co", "Co", "Co", "Co", "Co", "Co", "Co", "Co", "Co", "Co", "Co", "Co", "Co", "Co", "Co", "Co", "Co", "Co", "Co", "Co", "Co", "Co", "Co", "Co", "Co", "Co", "Co", "Co", "Co", "Co", "Co", "Co", "Co", "Co", "Co", "Co", "Co", "Co", "Co", "Co", "Co", "Co", "Co", "Co", "Co", "Co", "Co", "Co", "Co", "Co", "Co", "Co", "Co", "Co", "Co", "Hg", "Co", "Co", "Co", "Co", "Co", "Co", "Co", "Co", "Co", "Co", "Co", "Co", "Co", "Co", "Co", "Co", "Co", "Co", "Co", "Co", "Co", "Co", "Co", "Co", "Co", "Co", "Co", "Co", "Co", "Co"], "cell": [[7.0276, 0.0, 0.0], [0.0, 7.857096, 0.0], [-1.7569, -0.78571, 17.805987]], "positions": [[1.771603, 3.160867, 14.071999], [3.510195, 4.699656, 14.743], [1.75193, 6.286665, 15.52334], [1.74367, 3.954591, 16.320922], [3.509521, 5.51331, 17.057783], [5.269059, -0.762707, 17.851483], [1.752768, 1.601482, 0.840437], [3.510113, 3.147993, 1.550413], [3.509109, 0.842768, 2.382141], [1.754071, 2.412086, 3.239767], [3.509914, 3.974371, 3.751947], [1.94633, 5.60412, 13.0923], [1.930425, 3.000186, 11.891342], [3.51017, 4.696808, 11.261514], [3.510218, 2.261731, 10.372671], [1.778716, 3.903094, 9.627832], [1.737045, 1.542932, 8.870608], [3.510547, 3.107767, 8.140802], [1.763627, 4.724752, 7.3035], [1.74997, 2.368506, 6.452931], [3.51095, 3.918328, 5.920967], [3.51011, 1.546683, 4.845885], [3.509962, 7.122644, 14.121338], [5.304732, 0.779903, 14.636935], [3.509916, 2.330874, 15.473264], [3.510023, 0.035983, 16.333117], [5.272618, 1.580861, 17.025554], [-0.004347, 3.157378, 17.838273], [3.50888, 5.528512, 0.844083], [5.265442, 7.081856, 1.564899], [5.269625, 4.769644, 2.372522], [3.509697, 6.341204, 3.25015], [5.269292, 0.043409, 3.764169], [3.51019, 1.511386, 12.99068], [3.50969, 7.062377, 11.884901], [5.241757, 0.731517, 11.291759], [5.242424, 6.278698, 10.451774], [3.510153, -0.032453, 9.618058], [3.510801, 5.473699, 8.873961], [5.262326, 7.023574, 8.142918], [3.510515, 0.801558, 7.307822], [3.510365, 6.296414, 6.43677], [5.270139, -0.00134, 5.934734], [5.275982, 5.475018, 4.843978], [5.248865, 3.16054, 14.071287], [-0.003709, 4.7138, 14.664761], [5.267931, 6.28638, 15.523837], [5.276085, 3.954131, 16.319432], [-0.003495, 5.51014, 17.038535], [1.750374, -0.762388, 17.851162], [5.266569, 1.605097, 0.846599], [-0.004582, 3.150632, 1.553804], [-0.003203, 0.844514, 2.380841], [5.265311, 2.412999, 3.242295], [-0.004058, 3.966259, 3.765845], [5.074027, 5.605101, 13.092228], [5.090846, 3.000335, 11.890561], [-0.003861, 4.643467, 11.616995], [-0.003986, 2.229461, 10.49962], [5.242506, 3.90332, 9.627823], [5.283783, 1.54325, 8.87063], [-0.003108, 3.105, 8.175208], [5.257815, 4.724505, 7.303396], [5.270595, 2.368523, 6.452621], [-0.00263, 3.921874, 5.944889], [-0.002752, 1.552102, 4.844773], [-0.003558, 7.036323, 14.084134], [1.714775, 0.77988, 14.636787], [-0.003952, 2.35972, 15.468717], [-0.004239, 0.033358, 16.307355], [1.74699, 1.58053, 17.024194], [3.509925, 3.156419, 17.829868], [-0.003334, 5.529312, 0.839827], [1.753894, 7.077946, 1.561459], [1.750011, 4.769153, 2.375883], [-0.004057, 6.338138, 3.23522], [1.750479, 0.041875, 3.763322], [-0.004048, 1.627402, 12.975592], [-0.002563, 7.229045, 11.907776], [1.778079, 0.732344, 11.290691], [1.777753, 6.278702, 10.451265], [-0.003369, -0.018011, 9.604453], [-0.003332, 5.484068, 8.830465], [1.758568, 7.023611, 8.142367], [-0.00313, 0.800497, 7.304776], [-0.00361, 6.293232, 6.472362], [1.751887, -0.001364, 5.934182], [1.745141, 5.475534, 4.845093]]}, "relaxed_by_dft_angstrom": {"symbols": ["Co", "Co", "Co", "Co", "Co", "Co", "Co", "Co", "Co", "Co", "Co", "Co", "Co", "Co", "Co", "Co", "Co", "Co", "Co", "Co", "Co", "Co", "Co", "Co", "Co", "Co", "Co", "Co", "Co", "Co", "Co", "Co", "Co", "Co", "Co", "Co", "Co", "Co", "Co", "Co", "Co", "Co", "Co", "Co", "Co", "Co", "Co", "Co", "Co", "Co", "Co", "Co", "Co", "Co", "Co", "Co", "Co", "Hg", "Co", "Co", "Co", "Co", "Co", "Co", "Co", "Co", "Co", "Co", "Co", "Co", "Co", "Co", "Co", "Co", "Co", "Co", "Co", "Co", "Co", "Co", "Co", "Co", "Co", "Co", "Co", "Co", "Co", "Co"], "cell": [[7.0276, 0.0, 0.0], [0.0, 7.857096, 0.0], [-1.7569, -0.78571, 17.805987]], "positions": [[1.754799, 3.164425, 14.078058], [3.510185, 4.7031, 14.737925], [1.754892, 6.28895, 15.505406], [1.745243, 3.95753, 16.323039], [3.509945, 5.512673, 17.051578], [5.268197, -0.761821, 17.848752], [1.753153, 1.603704, 0.837733], [3.509845, 3.149913, 1.548692], [3.508499, 0.843532, 2.383327], [1.754954, 2.411695, 3.243034], [3.510197, 3.970235, 3.753241], [1.972094, 5.579779, 13.071189], [1.967727, 3.017335, 11.889993], [3.50975, 4.713409, 11.260814], [3.509997, 2.248352, 10.360701], [1.765845, 3.897867, 9.628326], [1.738555, 1.532392, 8.870338], [3.510438, 3.107903, 8.133674], [1.761531, 4.728389, 7.299662], [1.752586, 2.369057, 6.458356], [3.509913, 3.927085, 5.922178], [3.509084, 1.542207, 4.844516], [3.510279, 7.129703, 14.128586], [5.311114, 0.78502, 14.630455], [3.510126, 2.338057, 15.459853], [3.510429, 0.042773, 16.335095], [5.269175, 1.580593, 17.027815], [-0.003896, 3.162445, 17.843315], [3.508833, 5.533086, 0.843828], [5.26628, 7.081915, 1.56167], [5.2689, 4.770106, 2.376637], [3.510393, 6.342113, 3.253926], [5.269812, 0.043005, 3.76314], [3.510146, 1.511855, 13.008903], [3.51004, 7.070202, 11.883403], [5.234885, 0.738466, 11.288678], [5.254692, 6.261283, 10.464022], [3.510201, -0.037302, 9.61346], [3.510251, 5.468582, 8.869135], [5.259014, 7.022185, 8.143047], [3.51045, 0.801555, 7.307616], [3.510276, 6.299478, 6.439152], [5.274032, -0.002832, 5.934687], [5.278203, 5.47394, 4.845502], [5.265792, 3.164405, 14.077688], [-0.003521, 4.714481, 14.673415], [5.265388, 6.288695, 15.505417], [5.275071, 3.957243, 16.321976], [-0.003491, 5.512928, 17.037538], [1.752017, -0.76195, 17.848546], [5.267049, 1.606067, 0.848209], [-0.003636, 3.151312, 1.55188], [-0.002148, 0.845253, 2.383336], [5.264966, 2.41281, 3.244921], [-0.00399, 3.964815, 3.763963], [5.047724, 5.579465, 13.070988], [5.052049, 3.017701, 11.889743], [-0.003761, 4.623221, 11.657424], [-0.003684, 2.241898, 10.502555], [5.254213, 3.897979, 9.628227], [5.281819, 1.532423, 8.870229], [-0.003754, 3.101196, 8.169432], [5.259189, 4.728325, 7.299118], [5.268245, 2.3687, 6.456291], [-0.002968, 3.92393, 5.944249], [-0.002323, 1.557548, 4.846128], [-0.003859, 7.037993, 14.073712], [1.709069, 0.784766, 14.629674], [-0.003552, 2.361357, 15.487543], [-0.003826, 0.030575, 16.308029], [1.751172, 1.579763, 17.026331], [3.510291, 3.156578, 17.832763], [-0.002494, 5.53341, 0.840464], [1.753815, 7.079932, 1.558537], [1.751221, 4.771378, 2.381851], [-0.004222, 6.34033, 3.24125], [1.750202, 0.039651, 3.763238], [-0.004215, 1.650558, 12.969624], [-0.003963, 7.206262, 11.894197], [1.785165, 0.738278, 11.288823], [1.765287, 6.26138, 10.464064], [-0.003775, -0.021645, 9.604411], [-0.003646, 5.475738, 8.849729], [1.761496, 7.022339, 8.143011], [-0.003577, 0.79917, 7.305454], [-0.003203, 6.293544, 6.470072], [1.74681, -0.00224, 5.935031], [1.742368, 5.473962, 4.846633]]}}, {"cell": "clean Σ5(310) tilt boundary", "dft_version": "0.2.0", "k_mesh": [5, 4, 2], "energy_eV": -492618.604804432, "stress_GPa": [[0.0488, 0.0481, -0.0132], [0.0481, 1.1617, 0.0395], [-0.0132, 0.0395, 0.5342]], "total_site_moment_bohr_magnetons": 187.54, "start_made_by": "relaxation in the learned potential PET-OMat", "start_angstrom": {"symbols": ["Co", "Co", "Co", "Co", "Co", "Co", "Co", "Co", "Co", "Co", "Co", "Co", "Co", "Co", "Co", "Co", "Co", "Co", "Co", "Co", "Co", "Co", "Co", "Co", "Co", "Co", "Co", "Co", "Co", "Co", "Co", "Co", "Co", "Co", "Co", "Co", "Co", "Co", "Co", "Co", "Co", "Co", "Co", "Co", "Co", "Co", "Co", "Co", "Co", "Co", "Co", "Co", "Co", "Co", "Co", "Co", "Co", "Co", "Co", "Co", "Co", "Co", "Co", "Co", "Co", "Co", "Co", "Co", "Co", "Co", "Co", "Co", "Co", "Co", "Co", "Co", "Co", "Co", "Co", "Co", "Co", "Co", "Co", "Co", "Co", "Co", "Co", "Co", "Co", "Co", "Co", "Co", "Co", "Co", "Co", "Co"], "cell": [[3.5138, 5.555806, 0.0], [-7.0276, 5.555806, 0.0], [0.0, 1.111161, 18.178242]], "positions": [[-2.636704, 10.810594, 14.196378], [-0.879789, 6.961, 14.578898], [-2.636742, 8.63243, 15.111154], [-4.393464, 4.709042, 15.663759], [-6.150515, 6.427801, 16.287619], [-0.879741, 8.071929, 16.793511], [-2.636578, 9.732866, 17.362056], [-4.393451, 5.840292, 17.896879], [-2.637217, 6.413641, 0.308053], [-0.88029, 8.076872, 0.842876], [-2.637127, 9.737809, 1.411421], [-0.880153, 5.826131, 1.917313], [-2.637203, 7.544891, 2.541173], [-0.880126, 9.177308, 3.093778], [-6.150879, 5.292933, 3.626034], [-0.880163, 6.999144, 4.008554], [-2.636998, 7.456499, 13.091003], [-0.879883, 9.191153, 13.092301], [-2.636728, 10.813626, 11.986656], [-0.880039, 6.962441, 11.600728], [-2.63668, 8.631593, 11.071899], [-4.393859, 4.705992, 10.527777], [-2.637061, 6.431985, 9.886999], [-0.880114, 8.075699, 9.394376], [-2.636754, 9.734039, 8.810556], [-4.393606, 5.821948, 8.317933], [-2.636809, 7.547941, 7.677155], [-0.880188, 9.178145, 7.133033], [-6.150629, 5.291491, 6.604204], [-0.88014, 6.996112, 6.218275], [-2.636985, 8.618585, 5.112631], [-4.39367, 4.797433, 5.113929], [0.877096, 5.254789, 14.196378], [-4.393589, 6.961, 14.578898], [0.877058, 3.076624, 15.111154], [-4.393464, 10.264847, 15.663759], [0.877085, 6.427801, 16.287619], [-4.393541, 8.071929, 16.793511], [0.877222, 4.177061, 17.362056], [2.634149, 5.840292, 17.896879], [-6.151017, 6.413641, 0.308053], [-4.39409, 8.076872, 0.842876], [0.876673, 4.182003, 1.411421], [-4.393953, 5.826131, 1.917313], [0.876597, 1.989085, 2.541173], [-4.393926, 9.177308, 3.093778], [0.876721, 5.292933, 3.626034], [-4.393963, 6.999144, 4.008554], [-6.150798, 7.456499, 13.091003], [-4.393683, 9.191153, 13.092301], [0.877072, 5.257821, 11.986656], [-4.393839, 6.962441, 11.600728], [0.87712, 3.075787, 11.071899], [-4.393859, 10.261798, 10.527777], [-6.150861, 6.431985, 9.886999], [-4.393914, 8.075699, 9.394376], [0.877046, 4.178233, 8.810556], [2.633994, 5.821948, 8.317933], [0.876991, 1.992135, 7.677155], [-4.393988, 9.178145, 7.133033], [0.876971, 5.291491, 6.604204], [-4.39394, 6.996112, 6.218275], [0.876815, 3.062779, 5.112631], [2.63393, 4.797433, 5.113929], [-2.636704, 5.254789, 14.196378], [2.634011, 6.961, 14.578898], [-2.636742, 3.076624, 15.111154], [-0.879664, 4.709042, 15.663759], [-2.636715, 6.427801, 16.287619], [-0.879741, 2.516124, 16.793511], [-2.636578, 4.177061, 17.362056], [-0.879651, 5.840292, 17.896879], [0.876583, 6.413641, 0.308053], [-0.88029, 2.521066, 0.842876], [-2.637127, 4.182003, 1.411421], [2.633647, 5.826131, 1.917313], [0.876597, 7.544891, 2.541173], [-0.880126, 3.621503, 3.093778], [-2.637079, 5.292933, 3.626034], [-0.880163, 1.443338, 4.008554], [0.876802, 7.456499, 13.091003], [-0.879883, 3.635347, 13.092301], [-2.636728, 5.257821, 11.986656], [2.633761, 6.962441, 11.600728], [-2.63668, 3.075787, 11.071899], [-0.880059, 4.705992, 10.527777], [0.876739, 6.431985, 9.886999], [-0.880114, 2.519893, 9.394376], [-2.636754, 4.178233, 8.810556], [-0.879806, 5.821948, 8.317933], [0.876991, 7.547941, 7.677155], [-0.880188, 3.62234, 7.133033], [-2.636829, 5.291491, 6.604204], [-0.88014, 1.440306, 6.218275], [-2.636985, 3.062779, 5.112631], [-0.87987, 4.797433, 5.113929]]}, "relaxed_by_dft_angstrom": {"symbols": ["Co", "Co", "Co", "Co", "Co", "Co", "Co", "Co", "Co", "Co", "Co", "Co", "Co", "Co", "Co", "Co", "Co", "Co", "Co", "Co", "Co", "Co", "Co", "Co", "Co", "Co", "Co", "Co", "Co", "Co", "Co", "Co", "Co", "Co", "Co", "Co", "Co", "Co", "Co", "Co", "Co", "Co", "Co", "Co", "Co", "Co", "Co", "Co", "Co", "Co", "Co", "Co", "Co", "Co", "Co", "Co", "Co", "Co", "Co", "Co", "Co", "Co", "Co", "Co", "Co", "Co", "Co", "Co", "Co", "Co", "Co", "Co", "Co", "Co", "Co", "Co", "Co", "Co", "Co", "Co", "Co", "Co", "Co", "Co", "Co", "Co", "Co", "Co", "Co", "Co", "Co", "Co", "Co", "Co", "Co", "Co"], "cell": [[3.5138, 5.555806, 0.0], [-7.0276, 5.555806, 0.0], [0.0, 1.111161, 18.178242]], "positions": [[-2.636446, 10.809522, 14.195969], [-0.879503, 6.940236, 14.581838], [-2.636291, 8.62345, 15.123669], [-4.393398, 4.700156, 15.673595], [-6.150312, 6.422511, 16.290955], [-0.879608, 8.066246, 16.784538], [-2.636683, 9.733011, 17.356532], [-4.393758, 5.841734, 17.901857], [-2.63691, 6.412199, 0.303075], [-0.880185, 8.076727, 0.8484], [-2.63726, 9.743492, 1.420394], [-0.880355, 5.831422, 1.913977], [-2.63727, 7.553777, 2.531337], [-0.880577, 9.186288, 3.081263], [-6.151165, 5.313697, 3.623094], [-0.880422, 7.000217, 4.008963], [-2.636435, 7.434305, 13.09108], [-0.879287, 9.23445, 13.08801], [-2.636367, 10.818494, 11.985196], [-0.879501, 6.948737, 11.59576], [-2.636293, 8.628003, 11.05985], [-4.393476, 4.69969, 10.51775], [-2.636699, 6.430099, 9.886192], [-0.87992, 8.073597, 9.393431], [-2.636948, 9.736141, 8.811501], [-4.393969, 5.823833, 8.31874], [-2.637192, 7.554242, 7.687182], [-0.880575, 9.181736, 7.145081], [-6.151167, 5.305195, 6.609172], [-0.8805, 6.991244, 6.219736], [-2.637581, 8.575288, 5.116922], [-4.394232, 4.819628, 5.113852], [0.877354, 5.253716, 14.195969], [-4.393303, 6.940236, 14.581838], [0.877509, 3.067644, 15.123669], [-4.393398, 10.255962, 15.673595], [0.877288, 6.422511, 16.290955], [-4.393408, 8.066246, 16.784538], [0.877117, 4.177205, 17.356532], [2.633842, 5.841734, 17.901857], [-6.15071, 6.412199, 0.303075], [-4.393985, 8.076727, 0.8484], [0.87654, 4.187686, 1.420394], [-4.394155, 5.831422, 1.913977], [0.87653, 1.997971, 2.531337], [-4.394377, 9.186288, 3.081263], [0.876435, 5.313697, 3.623094], [-4.394222, 7.000217, 4.008963], [-6.150235, 7.434305, 13.09108], [-4.393087, 9.23445, 13.08801], [0.877433, 5.262688, 11.985196], [-4.393301, 6.948737, 11.59576], [0.877507, 3.072197, 11.05985], [-4.393476, 10.255496, 10.51775], [-6.150499, 6.430099, 9.886192], [-4.39372, 8.073597, 9.393431], [0.876852, 4.180335, 8.811501], [2.633631, 5.823833, 8.31874], [0.876608, 1.998436, 7.687182], [-4.394375, 9.181736, 7.145081], [0.876433, 5.305195, 6.609172], [-4.3943, 6.991244, 6.219736], [0.876219, 3.019482, 5.116922], [2.633368, 4.819628, 5.113852], [-2.636446, 5.253716, 14.195969], [2.634297, 6.940236, 14.581838], [-2.636291, 3.067644, 15.123669], [-0.879598, 4.700156, 15.673595], [-2.636512, 6.422511, 16.290955], [-0.879608, 2.51044, 16.784538], [-2.636683, 4.177205, 17.356532], [-0.879958, 5.841734, 17.901857], [0.87689, 6.412199, 0.303075], [-0.880185, 2.520921, 0.8484], [-2.63726, 4.187686, 1.420394], [2.633445, 5.831422, 1.913977], [0.87653, 7.553777, 2.531337], [-0.880577, 3.630482, 3.081263], [-2.637365, 5.313697, 3.623094], [-0.880422, 1.444411, 4.008963], [0.877365, 7.434305, 13.09108], [-0.879287, 3.678644, 13.08801], [-2.636367, 5.262688, 11.985196], [2.634299, 6.948737, 11.59576], [-2.636293, 3.072197, 11.05985], [-0.879676, 4.69969, 10.51775], [0.877101, 6.430099, 9.886192], [-0.87992, 2.517791, 9.393431], [-2.636948, 4.180335, 8.811501], [-0.880169, 5.823833, 8.31874], [0.876608, 7.554242, 7.687182], [-0.880575, 3.62593, 7.145081], [-2.637367, 5.305195, 6.609172], [-0.8805, 1.435438, 6.219736], [-2.637581, 3.019482, 5.116922], [-0.880432, 4.819628, 5.113852]]}}, {"cell": "Σ5(310) tilt boundary with one Hg", "site": "in place of one Co, 0.1 Å from site 2, 14 neighbours at 2.64–2.83 Å and the next at 3.52", "energy_from_the_grain_eV": -1.405, "dft_version": "0.2.0", "k_mesh": [5, 4, 2], "energy_eV": -501314.21632389026, "stress_GPa": [[-1.4154, 0.0624, -0.0192], [0.0624, -0.4757, 0.0074], [-0.0192, 0.0074, -0.8417]], "total_site_moment_bohr_magnetons": 185.07, "start_made_by": "relaxation in the learned potential PET-OMat", "start_angstrom": {"symbols": ["Co", "Co", "Co", "Co", "Co", "Co", "Co", "Co", "Co", "Co", "Co", "Co", "Co", "Co", "Co", "Co", "Co", "Co", "Co", "Co", "Co", "Co", "Co", "Co", "Co", "Co", "Co", "Co", "Co", "Co", "Co", "Co", "Co", "Co", "Co", "Co", "Co", "Co", "Co", "Co", "Co", "Co", "Co", "Co", "Co", "Co", "Co", "Co", "Co", "Co", "Co", "Co", "Co", "Co", "Co", "Co", "Co", "Co", "Co", "Co", "Co", "Co", "Co", "Co", "Co", "Co", "Co", "Co", "Co", "Co", "Co", "Co", "Co", "Co", "Co", "Co", "Co", "Co", "Co", "Co", "Co", "Hg", "Co", "Co", "Co", "Co", "Co", "Co", "Co", "Co", "Co", "Co", "Co", "Co", "Co", "Co"], "cell": [[3.5138, 5.555806, 0.0], [-7.0276, 5.555806, 0.0], [0.0, 1.111161, 18.178242]], "positions": [[-2.615681, 10.786662, 14.2088], [-0.901454, 6.917811, 14.606435], [-2.630244, 8.611066, 15.153646], [-4.412563, 4.699795, 15.734022], [-6.144085, 6.418161, 16.322798], [-0.880386, 8.05834, 16.809112], [-2.636383, 9.726994, 17.397103], [-4.396334, 5.843722, 17.937342], [-2.635291, 6.411831, 0.336121], [-0.879207, 8.077266, 0.870543], [-2.636979, 9.749498, 1.441641], [-0.877719, 5.837611, 1.931789], [-2.636299, 7.564137, 2.546924], [-0.878567, 9.194804, 3.091591], [-6.151165, 5.324356, 3.634275], [-0.877951, 7.010163, 4.011201], [-2.650055, 7.453044, 13.095348], [-0.877215, 9.20684, 13.092808], [-2.615311, 10.795429, 11.983722], [-0.901031, 6.929217, 11.579493], [-2.629863, 8.616647, 11.038775], [-4.412394, 4.700745, 10.468916], [-2.64187, 6.432141, 9.849694], [-0.880828, 8.068423, 9.378354], [-2.635618, 9.733964, 8.780795], [-4.396095, 5.827744, 8.292086], [-2.634275, 7.558888, 7.660735], [-0.877585, 9.18529, 7.131238], [-6.152532, 5.314591, 6.594648], [-0.872277, 6.9986, 6.212437], [-2.636481, 8.583699, 5.113642], [-4.393251, 4.830032, 5.113049], [0.958866, 5.283411, 14.232563], [-4.38921, 6.953924, 14.635368], [0.926248, 3.068171, 15.177922], [-4.361188, 10.259235, 15.719474], [0.87963, 6.422449, 16.325066], [-4.393203, 8.06693, 16.822056], [0.881858, 4.180594, 17.382821], [2.63766, 5.848703, 17.927976], [-6.153102, 6.416938, 0.323722], [-4.394328, 8.081929, 0.873213], [0.877822, 4.193539, 1.437827], [-4.394726, 5.838192, 1.9322], [0.876054, 2.006975, 2.544491], [-4.394223, 9.194329, 3.092233], [0.876351, 5.323805, 3.631608], [-4.393767, 7.010447, 4.01192], [-6.104485, 7.361774, 13.094911], [-4.400383, 9.226876, 13.092409], [0.957004, 5.292126, 11.959077], [-4.38874, 6.963952, 11.549927], [0.924336, 3.074109, 11.014467], [-4.360682, 10.259508, 10.483358], [-6.144073, 6.42751, 9.864748], [-4.392423, 8.077181, 9.364754], [0.882002, 4.187233, 8.795225], [2.637896, 5.833037, 8.303168], [0.873616, 2.006872, 7.677923], [-4.394593, 9.189515, 7.129939], [0.877856, 5.31418, 6.599852], [-4.397748, 7.002281, 6.213694], [0.87714, 3.0274, 5.114554], [2.631948, 4.830956, 5.111518], [-2.733066, 5.29775, 14.22562], [2.654287, 6.906342, 14.630536], [-2.688469, 3.056587, 15.169523], [-0.887559, 4.738646, 15.741289], [-2.642109, 6.42159, 16.33681], [-0.876605, 2.518546, 16.792212], [-2.639515, 4.175268, 17.386536], [-0.878662, 5.839891, 17.927856], [0.88066, 6.415158, 0.324101], [-0.878671, 2.52248, 0.863994], [-2.635586, 4.191599, 1.439336], [2.634144, 5.836908, 1.931129], [0.878571, 7.562261, 2.543435], [-0.879187, 3.638614, 3.089074], [-2.635724, 5.324304, 3.63291], [-0.879865, 1.455251, 4.012368], [0.840562, 7.375975, 13.095339], [-0.881579, 3.792699, 13.094273], [-2.729805, 5.307355, 11.964978], [2.653687, 6.915917, 11.555431], [-2.686231, 3.063007, 11.022883], [-0.88748, 4.73939, 10.461695], [0.879283, 6.432078, 9.863007], [-0.876883, 2.528636, 9.395437], [-2.639216, 4.183132, 8.790708], [-0.878663, 5.825054, 8.301123], [0.880855, 7.56135, 7.677749], [-0.878703, 3.631476, 7.138865], [-2.635633, 5.314008, 6.595378], [-0.879946, 1.444708, 6.214965], [-2.636031, 3.028266, 5.113861], [-0.878311, 4.82697, 5.114032]]}, "relaxed_by_dft_angstrom": {"symbols": ["Co", "Co", "Co", "Co", "Co", "Co", "Co", "Co", "Co", "Co", "Co", "Co", "Co", "Co", "Co", "Co", "Co", "Co", "Co", "Co", "Co", "Co", "Co", "Co", "Co", "Co", "Co", "Co", "Co", "Co", "Co", "Co", "Co", "Co", "Co", "Co", "Co", "Co", "Co", "Co", "Co", "Co", "Co", "Co", "Co", "Co", "Co", "Co", "Co", "Co", "Co", "Co", "Co", "Co", "Co", "Co", "Co", "Co", "Co", "Co", "Co", "Co", "Co", "Co", "Co", "Co", "Co", "Co", "Co", "Co", "Co", "Co", "Co", "Co", "Co", "Co", "Co", "Co", "Co", "Co", "Co", "Hg", "Co", "Co", "Co", "Co", "Co", "Co", "Co", "Co", "Co", "Co", "Co", "Co", "Co", "Co"], "cell": [[3.5138, 5.555806, 0.0], [-7.0276, 5.555806, 0.0], [0.0, 1.111161, 18.178242]], "positions": [[-2.61347, 10.793654, 14.212465], [-0.903648, 6.931573, 14.606661], [-2.63112, 8.617742, 15.147236], [-4.410167, 4.697658, 15.722647], [-6.141446, 6.422237, 16.32191], [-0.8843, 8.05918, 16.812649], [-2.634202, 9.730348, 17.394587], [-4.394442, 5.845214, 17.933323], [-2.634518, 6.412162, 0.332324], [-0.878321, 8.078517, 0.871045], [-2.636833, 9.750809, 1.441218], [-0.878024, 5.836455, 1.929988], [-2.635881, 7.563047, 2.5477], [-0.879918, 9.19467, 3.09396], [-6.151569, 5.323969, 3.633441], [-0.878547, 7.009992, 4.010975], [-2.658165, 7.45262, 13.095863], [-0.892984, 9.217693, 13.09268], [-2.613032, 10.800486, 11.978048], [-0.90334, 6.937075, 11.582412], [-2.629819, 8.620291, 11.04558], [-4.410566, 4.695598, 10.477292], [-2.641882, 6.428164, 9.858506], [-0.884026, 8.066294, 9.374105], [-2.633249, 9.734099, 8.781547], [-4.393831, 5.828232, 8.294883], [-2.632359, 7.554606, 7.663237], [-0.876523, 9.186638, 7.129231], [-6.151964, 5.313247, 6.598407], [-0.872052, 6.999806, 6.213597], [-2.635892, 8.584817, 5.11265], [-4.393383, 4.835535, 5.112513], [0.958933, 5.274239, 14.23027], [-4.387935, 6.967875, 14.635185], [0.922669, 3.073876, 15.168991], [-4.363518, 10.261629, 15.713037], [0.877608, 6.42132, 16.316371], [-4.387486, 8.071708, 16.828501], [0.883755, 4.182732, 17.381385], [2.63816, 5.851167, 17.92246], [-6.151706, 6.418784, 0.323228], [-4.393721, 8.083158, 0.873778], [0.877814, 4.19285, 1.436554], [-4.393759, 5.838351, 1.931572], [0.8761, 2.006623, 2.546266], [-4.393609, 9.194744, 3.094288], [0.877728, 5.32131, 3.629902], [-4.393368, 7.012025, 4.011973], [-6.094677, 7.358505, 13.094756], [-4.377626, 9.244423, 13.092842], [0.958186, 5.279771, 11.959737], [-4.38766, 6.975413, 11.551924], [0.921886, 3.076074, 11.021887], [-4.362036, 10.258344, 10.488097], [-6.141223, 6.428382, 9.865031], [-4.387815, 8.078267, 9.358091], [0.882458, 4.185512, 8.796332], [2.637391, 5.833039, 8.308339], [0.873363, 2.00486, 7.676911], [-4.395639, 9.189227, 7.129514], [0.877277, 5.30877, 6.60465], [-4.39652, 7.0038, 6.215516], [0.875513, 3.027005, 5.116713], [2.631539, 4.832895, 5.112783], [-2.733192, 5.291183, 14.222169], [2.652705, 6.923997, 14.626548], [-2.68239, 3.060122, 15.161911], [-0.886608, 4.734746, 15.723735], [-2.642836, 6.4205, 16.327746], [-0.877638, 2.519572, 16.805014], [-2.642086, 4.17637, 17.383325], [-0.880252, 5.839722, 17.924904], [0.878611, 6.414041, 0.320128], [-0.879375, 2.524308, 0.863919], [-2.636068, 4.190746, 1.438639], [2.633588, 5.837773, 1.928949], [0.878414, 7.561865, 2.545292], [-0.878989, 3.638066, 3.092615], [-2.635323, 5.321952, 3.630703], [-0.880494, 1.454529, 4.012729], [0.834272, 7.360793, 13.095419], [-0.884031, 3.73575, 13.095139], [-2.7322, 5.298125, 11.967315], [2.652446, 6.928832, 11.560584], [-2.682832, 3.062015, 11.028749], [-0.887793, 4.731888, 10.47602], [0.875801, 6.426509, 9.87097], [-0.878556, 2.524947, 9.382854], [-2.642522, 4.18104, 8.793104], [-0.880839, 5.821808, 8.303349], [0.877973, 7.55693, 7.682139], [-0.880859, 3.631034, 7.138607], [-2.634451, 5.310304, 6.597593], [-0.88359, 1.444759, 6.21701], [-2.635908, 3.028922, 5.115023], [-0.876614, 4.830555, 5.113758]]}}, {"cell": "clean Σ5(100) twist boundary", "dft_version": "0.2.0", "k_mesh": [4, 4, 2], "energy_eV": -513145.8008726877, "stress_GPa": [[2.1205, -0.0032, 0.052], [-0.0032, 2.1253, -0.1039], [0.052, -0.1039, 0.7762]], "total_site_moment_bohr_magnetons": 195.7, "start_made_by": "relaxation in the learned potential PET-OMat", "start_angstrom": {"symbols": ["Co", "Co", "Co", "Co", "Co", "Co", "Co", "Co", "Co", "Co", "Co", "Co", "Co", "Co", "Co", "Co", "Co", "Co", "Co", "Co", "Co", "Co", "Co", "Co", "Co", "Co", "Co", "Co", "Co", "Co", "Co", "Co", "Co", "Co", "Co", "Co", "Co", "Co", "Co", "Co", "Co", "Co", "Co", "Co", "Co", "Co", "Co", "Co", "Co", "Co", "Co", "Co", "Co", "Co", "Co", "Co", "Co", "Co", "Co", "Co", "Co", "Co", "Co", "Co", "Co", "Co", "Co", "Co", "Co", "Co", "Co", "Co", "Co", "Co", "Co", "Co", "Co", "Co", "Co", "Co", "Co", "Co", "Co", "Co", "Co", "Co", "Co", "Co", "Co", "Co", "Co", "Co", "Co", "Co", "Co", "Co", "Co", "Co", "Co", "Co"], "cell": [[7.453895, -2.484632, 0.0], [2.484632, 7.453895, 0.0], [0.041411, -0.082821, 18.012229]], "positions": [[7.555285, 2.411191, 14.566749], [2.457577, 2.412761, 14.564645], [2.53662, 4.83325, 14.547994], [4.999454, 2.428413, 14.39701], [7.508661, -0.006897, 14.579157], [8.761604, 3.664341, 16.238944], [3.777966, 3.635213, 16.248772], [6.243269, 1.19243, 16.242713], [1.264661, 1.160509, 16.253542], [1.291151, 3.660859, 16.351185], [2.486001, 7.464932, 0.010518], [7.440442, 0.000803, 0.009139], [7.444361, 2.511895, 0.010707], [2.500426, 2.479785, 0.010321], [2.503322, 4.995065, 0.011922], [1.223394, 1.243916, 1.786878], [1.245772, 3.738006, 1.681547], [8.720062, 3.747938, 1.788441], [3.739682, 3.717143, 1.787354], [6.204811, 1.275381, 1.787699], [2.422438, 2.496818, 3.469056], [2.486878, 4.914631, 3.468794], [2.488417, 7.46432, 3.637353], [7.458682, 0.075435, 3.467399], [7.521989, 2.493816, 3.467871], [2.769241, 5.7717, 12.472725], [7.165768, -0.792041, 12.474829], [6.664953, 2.788164, 12.49148], [8.703415, 1.23207, 12.642464], [3.291428, 2.215989, 12.460317], [6.980185, 1.015601, 10.80053], [1.482067, 2.015431, 10.790702], [8.460918, 2.968712, 10.796761], [2.963584, 3.974241, 10.785932], [7.464391, -2.47404, 10.688289], [8.698516, 1.25148, 9.016727], [3.215246, 2.239615, 9.018106], [2.741839, 5.705359, 9.016538], [7.203685, -0.715155, 9.016925], [6.733015, 2.747258, 9.015323], [2.964139, 3.974005, 7.240367], [4.972838, 2.495453, 7.345698], [6.980726, 1.01503, 7.238804], [1.48323, 2.018467, 7.239891], [8.462793, 2.970995, 7.239546], [7.170519, -0.787765, 5.558189], [6.658802, 2.782363, 5.558451], [8.699477, 1.253781, 5.389892], [3.285895, 2.209428, 5.559846], [2.773953, 5.778308, 5.559375], [2.586021, -0.073441, 14.566749], [7.426841, 4.897393, 14.564645], [5.021252, -0.136013, 14.547994], [2.514822, 7.397676, 14.39701], [5.024029, 4.962367, 14.579157], [3.792341, 1.17971, 16.238944], [6.262598, -1.33405, 16.248772], [3.758637, 6.161694, 16.242713], [6.233924, 3.645141, 16.253542], [6.260415, 6.145491, 16.351185], [4.970633, 2.495669, 0.010518], [4.95581, 4.970066, 0.009139], [2.475097, 0.027263, 0.010707], [7.469689, 4.964416, 0.010321], [4.987954, 0.025801, 0.011922], [6.192657, 3.728548, 1.786878], [6.215035, 6.222638, 1.681547], [3.750799, 1.263307, 1.788441], [6.224313, -1.25212, 1.787354], [3.720179, 6.244645, 1.787699], [7.391701, 4.98145, 3.469056], [4.97151, -0.054632, 3.468794], [4.973049, 2.495057, 3.637353], [4.97405, 5.044698, 3.467399], [2.552725, 0.009185, 3.467871], [5.253872, 0.802436, 12.472725], [4.681136, 4.177223, 12.474829], [1.69569, 0.303532, 12.49148], [3.734152, -1.252562, 12.642464], [8.260691, 4.700621, 12.460317], [4.495553, 5.984865, 10.80053], [6.451331, 4.500063, 10.790702], [3.491655, 0.48408, 10.796761], [5.448216, -0.995022, 10.785932], [4.979759, 2.495223, 10.688289], [3.729253, -1.233151, 9.016727], [8.184509, 4.724247, 9.018106], [5.226471, 0.736095, 9.016538], [4.719053, 4.254109, 9.016925], [1.763752, 0.262626, 9.015323], [5.448771, -0.995259, 7.240367], [7.45747, -2.473811, 7.345698], [4.496095, 5.984294, 7.238804], [6.452494, 4.503098, 7.239891], [3.49353, 0.486364, 7.239546], [4.685887, 4.181498, 5.558189], [1.689539, 0.297731, 5.558451], [3.730213, -1.230851, 5.389892], [8.255159, 4.69406, 5.559846], [5.258585, 0.809045, 5.559375]]}, "relaxed_by_dft_angstrom": {"symbols": ["Co", "Co", "Co", "Co", "Co", "Co", "Co", "Co", "Co", "Co", "Co", "Co", "Co", "Co", "Co", "Co", "Co", "Co", "Co", "Co", "Co", "Co", "Co", "Co", "Co", "Co", "Co", "Co", "Co", "Co", "Co", "Co", "Co", "Co", "Co", "Co", "Co", "Co", "Co", "Co", "Co", "Co", "Co", "Co", "Co", "Co", "Co", "Co", "Co", "Co", "Co", "Co", "Co", "Co", "Co", "Co", "Co", "Co", "Co", "Co", "Co", "Co", "Co", "Co", "Co", "Co", "Co", "Co", "Co", "Co", "Co", "Co", "Co", "Co", "Co", "Co", "Co", "Co", "Co", "Co", "Co", "Co", "Co", "Co", "Co", "Co", "Co", "Co", "Co", "Co", "Co", "Co", "Co", "Co", "Co", "Co", "Co", "Co", "Co", "Co"], "cell": [[7.453895, -2.484632, 0.0], [2.484632, 7.453895, 0.0], [0.041411, -0.082821, 18.012229]], "positions": [[7.574829, 2.418711, 14.557733], [2.432145, 2.408647, 14.555177], [2.541164, 4.8124, 14.54188], [4.997622, 2.438359, 14.390403], [7.501468, 0.018266, 14.568661], [8.760157, 3.667073, 16.238679], [3.775393, 3.638, 16.252567], [6.242209, 1.196888, 16.241998], [1.262055, 1.164891, 16.256473], [1.288668, 3.663792, 16.35432], [2.48478, 7.466717, 0.010639], [7.432556, 0.006865, 0.010212], [7.447611, 2.520779, 0.010316], [2.496038, 2.474037, 0.010935], [2.510206, 4.99364, 0.011153], [1.222444, 1.245851, 1.785334], [1.245297, 3.739597, 1.678866], [8.720533, 3.748169, 1.787261], [3.738557, 3.717602, 1.785328], [6.205424, 1.27712, 1.787202], [2.399749, 2.491655, 3.476951], [2.492056, 4.89271, 3.477289], [2.486952, 7.46588, 3.64385], [7.45224, 0.099365, 3.477366], [7.544876, 2.500732, 3.477572], [2.786984, 5.782823, 12.481741], [7.147217, -0.809918, 12.484297], [6.650999, 2.804309, 12.497594], [8.710272, 1.224636, 12.649071], [3.307243, 2.195138, 12.470813], [6.981502, 1.012804, 10.800795], [1.482753, 2.0117, 10.786907], [8.463848, 2.965188, 10.797476], [2.965526, 3.969527, 10.783001], [7.465246, -2.477787, 10.685154], [8.699212, 1.249433, 9.016606], [3.215365, 2.22967, 9.017033], [2.750897, 5.702629, 9.016929], [7.196454, -0.715217, 9.016311], [6.736006, 2.75362, 9.016092], [2.965117, 3.972084, 7.241911], [4.973826, 2.494118, 7.348379], [6.981194, 1.015268, 7.239984], [1.482923, 2.017292, 7.241917], [8.464552, 2.970443, 7.240043], [7.152775, -0.802818, 5.550295], [6.644372, 2.799658, 5.549956], [8.699845, 1.251672, 5.383395], [3.301175, 2.189917, 5.549879], [2.793218, 5.792469, 5.549673], [2.605566, -0.06592, 14.557733], [7.401409, 4.893279, 14.555177], [5.025795, -0.156864, 14.54188], [2.51299, 7.407622, 14.390403], [5.016837, 4.987529, 14.568661], [3.790894, 1.182442, 16.238679], [6.260024, -1.331263, 16.252567], [3.757577, 6.166151, 16.241998], [6.231318, 3.649522, 16.256473], [6.257931, 6.148423, 16.35432], [4.969412, 2.497453, 0.010639], [4.947925, 4.976129, 0.010212], [2.478348, 0.036147, 0.010316], [7.465301, 4.958669, 0.010935], [4.994838, 0.024376, 0.011153], [6.191707, 3.730483, 1.785334], [6.21456, 6.224229, 1.678866], [3.751269, 1.263538, 1.787261], [6.223189, -1.251661, 1.785328], [3.720792, 6.246383, 1.787202], [7.369012, 4.976286, 3.476951], [4.976688, -0.076554, 3.477289], [4.971583, 2.496616, 3.64385], [4.967609, 5.068629, 3.477366], [2.575613, 0.016101, 3.477572], [5.271616, 0.813559, 12.481741], [4.662586, 4.159346, 12.484297], [1.681735, 0.319677, 12.497594], [3.741009, -1.259995, 12.649071], [8.276506, 4.679769, 12.470813], [4.49687, 5.982068, 10.800795], [6.452016, 4.496331, 10.786907], [3.494584, 0.480557, 10.797476], [5.450158, -0.999736, 10.783001], [4.980614, 2.491477, 10.685154], [3.729948, -1.235199, 9.016606], [8.184628, 4.714302, 9.017033], [5.235528, 0.733366, 9.016929], [4.711823, 4.254047, 9.016311], [1.766742, 0.268989, 9.016092], [5.449749, -0.99718, 7.241911], [7.458458, -2.475146, 7.348379], [4.496562, 5.984532, 7.239984], [6.452186, 4.501924, 7.241917], [3.495288, 0.485811, 7.240043], [4.668143, 4.166445, 5.550295], [1.675108, 0.315026, 5.549956], [3.730581, -1.232959, 5.383395], [8.270438, 4.674549, 5.549879], [5.27785, 0.823206, 5.549673]]}}, {"cell": "Σ5(100) twist boundary with one Hg", "site": "in place of one Co, with the grains slid, 12 neighbours at 2.63–2.68 Å and the next at 3.42", "energy_from_the_grain_eV": -0.975, "dft_version": "0.2.0", "k_mesh": [4, 4, 2], "energy_eV": -521840.9760379384, "stress_GPa": [[0.7235, -0.0036, 0.0488], [-0.0036, 0.7306, -0.0925], [0.0488, -0.0925, -0.7583]], "total_site_moment_bohr_magnetons": 193.05, "start_made_by": "relaxation in the learned potential PET-OMat", "start_angstrom": {"symbols": ["Co", "Co", "Co", "Co", "Co", "Co", "Co", "Co", "Co", "Co", "Co", "Co", "Co", "Co", "Co", "Co", "Co", "Co", "Co", "Co", "Co", "Co", "Co", "Co", "Co", "Co", "Co", "Co", "Co", "Co", "Co", "Co", "Co", "Co", "Co", "Co", "Co", "Co", "Co", "Co", "Co", "Co", "Co", "Co", "Co", "Co", "Co", "Co", "Co", "Co", "Co", "Co", "Co", "Co", "Co", "Co", "Co", "Co", "Co", "Co", "Co", "Co", "Co", "Co", "Co", "Co", "Co", "Co", "Co", "Co", "Co", "Co", "Co", "Co", "Co", "Co", "Co", "Co", "Co", "Co", "Co", "Co", "Co", "Co", "Co", "Co", "Co", "Co", "Co", "Co", "Co", "Co", "Co", "Co", "Co", "Co", "Co", "Co", "Co", "Hg"], "cell": [[7.453895, -2.484632, 0.0], [2.484632, 7.453895, 0.0], [0.041411, -0.082821, 18.012229]], "positions": [[7.029053, 2.107712, 14.543742], [1.993258, 2.179795, 14.394508], [2.04788, 4.696128, 14.579762], [4.575368, 2.174957, 14.564998], [6.920601, -0.292019, 14.558984], [8.2273, 3.43364, 16.238605], [3.251235, 3.399589, 16.254505], [5.763163, 0.935581, 16.350664], [0.808077, 0.941106, 16.238309], [0.792933, 3.392164, 16.249851], [1.983249, 7.238056, -0.010884], [6.96249, -0.240731, 0.005412], [6.975881, 2.271602, 0.005422], [1.984733, 2.244693, -0.003514], [1.980767, 4.729558, -0.013496], [0.763729, 1.005567, 1.759636], [0.769493, 3.474061, 1.758047], [8.206995, 3.510235, 1.758733], [3.213909, 3.497407, 1.757114], [5.718936, 1.009481, 1.700016], [1.967535, 2.245486, 3.61359], [2.019206, 4.758059, 3.472976], [2.034879, 7.196292, 3.470339], [6.951883, -0.256226, 3.405056], [7.027072, 2.256509, 3.404111], [3.255401, 5.966553, 12.669603], [7.745263, -0.531115, 12.483993], [7.227244, 3.057222, 12.49283], [9.159263, 1.439978, 12.496649], [3.700256, 2.52078, 12.516077], [7.436386, 1.242308, 10.806087], [1.99985, 2.246851, 10.71591], [8.975152, 3.248512, 10.832693], [3.475772, 4.25326, 10.819463], [7.962572, -2.252927, 10.825597], [9.192389, 1.527471, 9.049278], [3.740251, 2.498854, 9.048903], [3.242564, 5.973636, 9.04999], [7.694186, -0.495009, 9.052743], [7.224046, 2.995237, 9.052278], [3.447087, 4.261764, 7.270253], [5.469896, 2.784765, 7.340363], [7.496887, 1.259755, 7.339774], [1.992542, 2.249526, 7.373322], [8.9763, 3.281596, 7.26892], [7.8541, -0.624058, 5.51592], [7.32546, 3.179013, 5.513517], [9.097192, 1.469194, 5.564349], [3.58193, 2.608533, 5.511087], [3.252312, 5.993787, 5.3847], [2.061681, -0.37541, 14.544656], [6.962735, 4.664571, 14.394465], [4.533779, -0.270673, 14.578025], [2.088714, 7.145898, 14.56663], [4.438474, 4.675893, 14.560266], [3.262193, 0.950219, 16.239847], [5.734435, -1.56519, 16.255906], [3.278908, 5.904902, 16.341786], [5.778225, 3.421836, 16.239221], [5.766734, 5.878362, 16.249291], [4.46438, 2.265469, 0.004748], [4.474345, 4.725032, -0.009801], [2.010114, -0.216343, -0.009592], [6.9536, 4.729087, -0.003445], [4.468898, -0.24284, 0.002196], [5.736353, 3.51652, 1.760586], [5.712709, 5.962592, 1.757399], [3.211556, 1.029739, 1.759829], [5.69478, -1.497885, 1.75661], [3.233711, 5.978638, 1.670176], [6.937851, 4.729691, 3.613135], [4.437391, -0.256465, 3.401837], [4.473903, 2.294195, 3.399807], [4.422246, 4.781159, 3.476424], [1.99066, -0.27353, 3.47522], [5.740295, 0.998218, 12.661841], [5.261421, 4.435007, 12.485025], [2.261342, 0.573446, 12.49389], [4.192845, -1.044295, 12.495345], [8.669256, 5.008643, 12.517288], [4.949769, 6.214228, 10.81854], [6.96924, 4.731426, 10.715886], [4.004478, 0.766717, 10.820596], [5.95756, -0.717222, 10.807621], [5.480569, 2.717962, 10.813222], [4.218059, -0.974329, 9.05196], [8.726957, 4.978481, 9.047311], [5.727299, 1.004682, 9.042375], [5.192155, 4.479124, 9.050386], [2.249563, 0.493071, 9.050357], [5.972424, -0.770602, 7.340276], [7.994379, -2.248903, 7.270776], [4.948825, 6.188342, 7.269853], [6.962037, 4.735052, 7.373375], [3.943958, 0.755947, 7.338142], [5.239126, 4.370845, 5.563289], [2.328941, 0.563846, 5.561801], [4.101733, -1.146089, 5.515566], [8.681299, 5.0691, 5.558339], [5.738381, 1.023443, 5.34187]]}, "relaxed_by_dft_angstrom": {"symbols": ["Co", "Co", "Co", "Co", "Co", "Co", "Co", "Co", "Co", "Co", "Co", "Co", "Co", "Co", "Co", "Co", "Co", "Co", "Co", "Co", "Co", "Co", "Co", "Co", "Co", "Co", "Co", "Co", "Co", "Co", "Co", "Co", "Co", "Co", "Co", "Co", "Co", "Co", "Co", "Co", "Co", "Co", "Co", "Co", "Co", "Co", "Co", "Co", "Co", "Co", "Co", "Co", "Co", "Co", "Co", "Co", "Co", "Co", "Co", "Co", "Co", "Co", "Co", "Co", "Co", "Co", "Co", "Co", "Co", "Co", "Co", "Co", "Co", "Co", "Co", "Co", "Co", "Co", "Co", "Co", "Co", "Co", "Co", "Co", "Co", "Co", "Co", "Co", "Co", "Co", "Co", "Co", "Co", "Co", "Co", "Co", "Co", "Co", "Co", "Hg"], "cell": [[7.453895, -2.484632, 0.0], [2.484632, 7.453895, 0.0], [0.041411, -0.082821, 18.012229]], "positions": [[7.013422, 2.089804, 14.551071], [2.014388, 2.192152, 14.394243], [2.035481, 4.740834, 14.57625], [4.592232, 2.177746, 14.567251], [6.90911, -0.316268, 14.563876], [8.230746, 3.439903, 16.239128], [3.251082, 3.407066, 16.251302], [5.761778, 0.937822, 16.352452], [0.810593, 0.941792, 16.236958], [0.793873, 3.396495, 16.250293], [1.98769, 7.24658, -0.008063], [6.967986, -0.250014, 0.004347], [6.98194, 2.26646, 0.005094], [1.989818, 2.257026, -0.002335], [1.969961, 4.741004, -0.008481], [0.771509, 1.009439, 1.760696], [0.77168, 3.479252, 1.757597], [8.207765, 3.521946, 1.762471], [3.210673, 3.503315, 1.761877], [5.717859, 1.014234, 1.674375], [1.991708, 2.253309, 3.619904], [1.996638, 4.807299, 3.476979], [2.058727, 7.22044, 3.475742], [6.939954, -0.259189, 3.392845], [6.989506, 2.232358, 3.394564], [3.244022, 5.949296, 12.66986], [7.776972, -0.536588, 12.483869], [7.256323, 3.046897, 12.492747], [9.135681, 1.431095, 12.498944], [3.673491, 2.549887, 12.510308], [7.436773, 1.23552, 10.80155], [1.998889, 2.243888, 10.714676], [8.970292, 3.246762, 10.827331], [3.472691, 4.248409, 10.816582], [7.965064, -2.253146, 10.822621], [9.189099, 1.521462, 9.052368], [3.74085, 2.508737, 9.050293], [3.233716, 5.969179, 9.043942], [7.701396, -0.507639, 9.052354], [7.227594, 2.98174, 9.051623], [3.453902, 4.258336, 7.270652], [5.471858, 2.767755, 7.319926], [7.484619, 1.250106, 7.32062], [1.991581, 2.244964, 7.371079], [8.974998, 3.266947, 7.27018], [7.847262, -0.608349, 5.529983], [7.327063, 3.131457, 5.532907], [9.107049, 1.452925, 5.566335], [3.589914, 2.611239, 5.533754], [3.237196, 5.978778, 5.38404], [2.045211, -0.392553, 14.550488], [6.983837, 4.676568, 14.394233], [4.520951, -0.226265, 14.576741], [2.105114, 7.148269, 14.56692], [4.42665, 4.651912, 14.563209], [3.263446, 0.955387, 16.241071], [5.735533, -1.560031, 16.253416], [3.277372, 5.907115, 16.342355], [5.779953, 3.424489, 16.238663], [5.765165, 5.88124, 16.248308], [4.46799, 2.278783, 0.003913], [4.478971, 4.720468, -0.007436], [2.011351, -0.222522, -0.006706], [6.958824, 4.741507, -0.002382], [4.453156, -0.232701, 0.003386], [5.737948, 3.520611, 1.758309], [5.713732, 5.960642, 1.760443], [3.212358, 1.03482, 1.759362], [5.69748, -1.492572, 1.758282], [3.23324, 5.983541, 1.670725], [6.960337, 4.737624, 3.620077], [4.443913, -0.207777, 3.395986], [4.500444, 2.287124, 3.397711], [4.409969, 4.746919, 3.474464], [1.984138, -0.296136, 3.473223], [5.729032, 0.980408, 12.66332], [5.292704, 4.42992, 12.484375], [2.289885, 0.562235, 12.49298], [4.169752, -1.053468, 12.498078], [8.643079, 5.037566, 12.510773], [4.95326, 6.207542, 10.811566], [6.967971, 4.728162, 10.714616], [4.002574, 0.764719, 10.817444], [5.954759, -0.719716, 10.806289], [5.483177, 2.714701, 10.813012], [4.211992, -0.977703, 9.051398], [8.724476, 4.985259, 9.051572], [5.718236, 0.999906, 9.045637], [5.202241, 4.469051, 9.053542], [2.250838, 0.483439, 9.053331], [5.967948, -0.763563, 7.319809], [7.985117, -2.252897, 7.27295], [4.948606, 6.19021, 7.273548], [6.961023, 4.729583, 7.371722], [3.953761, 0.754044, 7.319636], [5.268329, 4.391384, 5.566039], [2.33194, 0.552381, 5.567969], [4.109443, -1.124542, 5.532283], [8.653163, 5.066709, 5.569056], [5.719413, 1.003543, 5.346252]]}}], "run_times": ["r²SCAN equation of state in the DFT code (1 atoms): 20 s on 16 vCPUs (Intel Xeon).", "vibrations with the learned potential PET-OMat (108 atoms): 93 s on 16 vCPUs (AMD EPYC).", "search for sites, and vibrations, with the learned potential PET-OMat, 4 runs (88 to 108 atoms): 70 to 340 s each on 16 vCPUs (AMD EPYC).", "r²SCAN relaxation, 2 runs (108 atoms): 507 to 1,558 s each on 16 vCPUs (AMD EPYC).", "search for the boundary's structure with the learned potential PET-OMat, 3 runs (88 to 100 atoms): 51 to 63 s each on 16 vCPUs (AMD EPYC).", "r²SCAN relaxation, 7 runs (88 to 100 atoms): 666 to 2,929 s each on 60 vCPUs (AMD EPYC, Intel Xeon)."]}